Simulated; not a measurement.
{"material": "Ge in hcp Co at 550 K", "family": "solutes at the grain boundaries of liners, plugs and other chip metals", "design": {"metal": "hcp Co", "solute": "Ge", "kelvin": 550}, "subject": "A solute's segregation to high-angle grain boundaries of a metal", "method": "The DFT code: r²SCAN with PAW at 420 eV and Gaussian smearing of 0.2 eV, extrapolated to none, with spin where the host is Co, and a starting spin on solutes that may keep one. One solute lies in a crystal of 96 to 128 atoms, or at one of three high-angle boundaries in a periodic bicrystal of 80 to 112. The learned potential PET-OMat (or PET-MAD, for Ti, and for O and F in Co, Mo and W) picks up to four sites at each, and DFT relaxes them. The boundaries' widths, the harmonic vibrations and the thermal expansion come from such a potential. White and Coghlan's isotherm combines the sites. Each energy is corrected, from DFT's stress, for the strain that the cell would release if the grain could swell or the boundary widen. The boundary's stiffness is the potential's.", "check_against_measurements": {"summary": "No usable free energy of one solute was found measured in any of these metals, so the checks are on others. On fourteen pairs in Cu, Ni, Al, Pt and Nb, the change between two solutes was 0.28 eV off, against 0.46 for predicting no change, and on ten in Fe it was 0.55 against 0.35, mostly since P and S were 1.1 and 0.7 eV too strong, with nearly every large change in the right direction. The measured values were about 0.6 of ours, so the error grows with the strength. Four pairs in hcp metals were checked, which is too few for a verdict. Ca and Y in Mg (−0.37 and −0.25 eV) were near the −0.32 and −0.27 that we derived from single boundaries' profiles (Mouhib 2024, whose own value from the peak is about −0.16, and Robson 2016). Co and Cr in Zr were too strong by 1.2 and 0.5 eV, against tracer diffusion's −0.07 and 0 (Corvalán Moya 2007), and the cause is unchecked. In an as-grown Ru film, which needn't be at equilibrium, one impurity that segregates in our calculation wasn't enriched at the boundaries (Wang and co-workers). Nothing checks the deepest site or the added volume, and the clean boundaries' energies, which the reports print, failed a check against hot metals, by threefold in W and Mo.", "properties": {"free energy of segregation to the boundaries": {"bar": "unchecked", "least_change_taken_as_resolved": "0.7 eV"}}, "failed": {"a clean boundary's energy": "an error in a change of 0.60 in the logarithm, against a bar of 0.30 and 0.50 for predicting no change"}}, "limits": "Three ordered boundaries stand for a polycrystal's. The sites fill independently, so solutes neither attract nor repel one another, beyond their own images 5 to 10 Å away. Whether the solute would dissolve or precipitate isn't tested. A site is set aside if the boundary rebuilds around it and stays so without the solute. In the small cell one grain can slide about 1 Å towards a solute. Such sites are kept, and their number is rough. A solute with no preference comes out near −0.05 eV, since the sites that are counted can make several monolayers. The boundaries in Ti, hcp Co and Au include twins or other boundaries of low energy, since some that are more general rebuild in the potential. r²SCAN in the DFT code gives hcp Co a fault of −75 mJ/m², against a measured 27 (Korner 1983), and magnetises Pd, which is held nonmagnetic here. The causes are unchecked. A solute with spin starts from one state in each cell, and no lower one is sought. In test cells of non-magnetic metals, of which only Cu's had a grain boundary, other starts lowered none by more than 0.13 eV, except Co in Au (0.7 eV). At the twist boundaries of Ti and hcp Co, the k-mesh lacks some of the cell's symmetry along its long axis, which the DFT code may warn of. The effect wasn't measured.", "values": [{"property": "volume that one dissolved atom adds", "value": 2.896, "unit": "Å³"}, {"property": "free energy of segregation to the boundaries", "value": -0.097, "unit": "eV"}, {"property": "segregation energy at the deepest site that was calculated", "value": -0.168, "unit": "eV"}], "free_energy_of_segregation_eV_by_kelvin": {"400": -0.096, "500": -0.096, "600": -0.098, "700": -0.1, "800": -0.104, "900": -0.108}, "report": "Co is hcp here, with a = 2.471 Å, c = 4.017 Å and a bulk modulus of 233 GPa, and is ferromagnetic, with 1.88 µB an atom.\nIn the grain, Ge (in place of one Co, 12 neighbours at 2.50–2.51 Å and the next at 3.50) changes the volume by +2.90 Å³, or +27% of one Co atom's. The learned potential PET-OMat relaxed that cell, and r²SCAN relaxed it further.\nThe energy to move one Ge from the grain to each site, without vibrations, so that a negative one attracts it. The learned potential PET-OMat picked and first relaxed these sites, and r²SCAN in the DFT code relaxed them further wherever its forces asked for that. A site's number names a place in that clean boundary, and is the same for every solute in this metal. Its count can take in other sites that are nearly alike.\n  (11-22) twin, clean 0.46 J/m² at 0 K:\n    -0.12 eV, counted as 19.8 sites/nm² (in place of one Co, 0.0 Å from site 1, with like sites only 2.31 Å apart, 11 neighbours at 2.39–2.57 Å and the next at 3.43)\n    -0.09 eV, counted as 9.9 sites/nm² (in place of one Co, 0.0 Å from site 3, with like sites only 2.48 Å apart, 12 neighbours at 2.51–2.58 Å and the next at 3.47)\n    +0.04 eV, counted as 39.6 sites/nm² (in place of one Co, 0.0 Å from site 2, with like sites only 2.46 Å apart, 12 neighbours at 2.48–2.58 Å and the next at 3.44)\n    Sites set aside, since the metal stayed rebuilt in the potential once the solute was gone: 1.\n  (10-13) twin, clean 0.31 J/m² at 0 K:\n    -0.17 eV, counted as 5.3 sites/nm² (in place of one Co, 0.0 Å from site 4, with like sites only 2.47 Å apart, 12 neighbours at 2.52–2.58 Å and the next at 3.53)\n    -0.10 eV, counted as 10.7 sites/nm² (in place of one Co, 0.0 Å from site 1, with like sites only 2.33 Å apart, 11 neighbours at 2.38–2.54 Å and the next at 3.40)\n    -0.01 eV, counted as 26.7 sites/nm² (in place of one Co, 0.0 Å from site 2, with like sites only 2.47 Å apart, 12 neighbours at 2.45–2.63 Å and the next at 3.45)\n  Σ7(0001) twist, clean 0.39 J/m² at 0 K:\n    +0.03 eV, counted as 16.2 sites/nm² (in place of one Co, 0.4 Å from site 1, with like sites only 2.26 Å apart, 10 neighbours at 2.32–2.52 Å and the next at 3.34)\n    +0.13 eV, counted as 5.4 sites/nm² (in place of one Co, 0.0 Å from site 3, 12 neighbours at 2.43–2.56 Å and the next at 3.48)\n    +0.18 eV, counted as 16.2 sites/nm² (in place of one Co, 0.1 Å from site 2, with like sites only 2.35 Å apart, 12 neighbours at 2.34–2.87 Å and the next at 3.19)\nTo the three boundaries together, at 550 K and a quarter of a monolayer, the free energy of segregation is -0.10 eV. It would be -0.11 without the vibrations and thermal expansion, which are the learned potential's, on the structures that it relaxed.", "cells": [{"cell": "clean grain", "dft_version": "0.2.0", "k_mesh": [7, 7, 5], "energy_eV": -492626.2541884353, "stress_GPa": [[-0.0817, 0.0, -0.0], [0.0, -0.0817, -0.0], [-0.0, -0.0, -0.3744]], "total_site_moment_bohr_magnetons": 180.86, "start_made_by": "the ideal lattice", "start_angstrom": {"symbols": ["Co", "Co", "Co", "Co", "Co", "Co", "Co", "Co", "Co", "Co", "Co", "Co", "Co", "Co", "Co", "Co", "Co", "Co", "Co", "Co", "Co", "Co", "Co", "Co", "Co", "Co", "Co", "Co", "Co", "Co", "Co", "Co", "Co", "Co", "Co", "Co", "Co", "Co", "Co", "Co", "Co", "Co", "Co", "Co", "Co", "Co", "Co", "Co", "Co", "Co", "Co", "Co", "Co", "Co", "Co", "Co", "Co", "Co", "Co", "Co", "Co", "Co", "Co", "Co", "Co", "Co", "Co", "Co", "Co", "Co", "Co", "Co", "Co", "Co", "Co", "Co", "Co", "Co", "Co", "Co", "Co", "Co", "Co", "Co", "Co", "Co", "Co", "Co", "Co", "Co", "Co", "Co", "Co", "Co", "Co", "Co"], "cell": [[9.8848, 0.0, 0.0], [-4.9424, 8.560488, 0.0], [0.0, 0.0, 12.0507]], "positions": [[0.0, 0.0, 0.0], [0.0, 1.426748, 2.00845], [0.0, 0.0, 4.0169], [0.0, 1.426748, 6.02535], [0.0, 0.0, 8.0338], [0.0, 1.426748, 10.04225], [-1.2356, 2.140122, 0.0], [-1.2356, 3.56687, 2.00845], [-1.2356, 2.140122, 4.0169], [-1.2356, 3.56687, 6.02535], [-1.2356, 2.140122, 8.0338], [-1.2356, 3.56687, 10.04225], [-2.4712, 4.280244, 0.0], [-2.4712, 5.706992, 2.00845], [-2.4712, 4.280244, 4.0169], [-2.4712, 5.706992, 6.02535], [-2.4712, 4.280244, 8.0338], [-2.4712, 5.706992, 10.04225], [-3.7068, 6.420366, 0.0], [-3.7068, 7.847114, 2.00845], [-3.7068, 6.420366, 4.0169], [-3.7068, 7.847114, 6.02535], [-3.7068, 6.420366, 8.0338], [-3.7068, 7.847114, 10.04225], [2.4712, 0.0, 0.0], [2.4712, 1.426748, 2.00845], [2.4712, 0.0, 4.0169], [2.4712, 1.426748, 6.02535], [2.4712, 0.0, 8.0338], [2.4712, 1.426748, 10.04225], [1.2356, 2.140122, 0.0], [1.2356, 3.56687, 2.00845], [1.2356, 2.140122, 4.0169], [1.2356, 3.56687, 6.02535], [1.2356, 2.140122, 8.0338], [1.2356, 3.56687, 10.04225], [0.0, 4.280244, 0.0], [0.0, 5.706992, 2.00845], [0.0, 4.280244, 4.0169], [0.0, 5.706992, 6.02535], [0.0, 4.280244, 8.0338], [0.0, 5.706992, 10.04225], [-1.2356, 6.420366, 0.0], [-1.2356, 7.847114, 2.00845], [-1.2356, 6.420366, 4.0169], [-1.2356, 7.847114, 6.02535], [-1.2356, 6.420366, 8.0338], [-1.2356, 7.847114, 10.04225], [4.9424, 0.0, 0.0], [4.9424, 1.426748, 2.00845], [4.9424, 0.0, 4.0169], [4.9424, 1.426748, 6.02535], [4.9424, 0.0, 8.0338], [4.9424, 1.426748, 10.04225], [3.7068, 2.140122, 0.0], [3.7068, 3.56687, 2.00845], [3.7068, 2.140122, 4.0169], [3.7068, 3.56687, 6.02535], [3.7068, 2.140122, 8.0338], [3.7068, 3.56687, 10.04225], [2.4712, 4.280244, 0.0], [2.4712, 5.706992, 2.00845], [2.4712, 4.280244, 4.0169], [2.4712, 5.706992, 6.02535], [2.4712, 4.280244, 8.0338], [2.4712, 5.706992, 10.04225], [1.2356, 6.420366, 0.0], [1.2356, 7.847114, 2.00845], [1.2356, 6.420366, 4.0169], [1.2356, 7.847114, 6.02535], [1.2356, 6.420366, 8.0338], [1.2356, 7.847114, 10.04225], [7.4136, 0.0, 0.0], [7.4136, 1.426748, 2.00845], [7.4136, 0.0, 4.0169], [7.4136, 1.426748, 6.02535], [7.4136, 0.0, 8.0338], [7.4136, 1.426748, 10.04225], [6.178, 2.140122, 0.0], [6.178, 3.56687, 2.00845], [6.178, 2.140122, 4.0169], [6.178, 3.56687, 6.02535], [6.178, 2.140122, 8.0338], [6.178, 3.56687, 10.04225], [4.9424, 4.280244, 0.0], [4.9424, 5.706992, 2.00845], [4.9424, 4.280244, 4.0169], [4.9424, 5.706992, 6.02535], [4.9424, 4.280244, 8.0338], [4.9424, 5.706992, 10.04225], [3.7068, 6.420366, 0.0], [3.7068, 7.847114, 2.00845], [3.7068, 6.420366, 4.0169], [3.7068, 7.847114, 6.02535], [3.7068, 6.420366, 8.0338], [3.7068, 7.847114, 10.04225]]}, "relaxed_by_dft_angstrom": {"symbols": ["Co", "Co", "Co", "Co", "Co", "Co", "Co", "Co", "Co", "Co", "Co", "Co", "Co", "Co", "Co", "Co", "Co", "Co", "Co", "Co", "Co", "Co", "Co", "Co", "Co", "Co", "Co", "Co", "Co", "Co", "Co", "Co", "Co", "Co", "Co", "Co", "Co", "Co", "Co", "Co", "Co", "Co", "Co", "Co", "Co", "Co", "Co", "Co", "Co", "Co", "Co", "Co", "Co", "Co", "Co", "Co", "Co", "Co", "Co", "Co", "Co", "Co", "Co", "Co", "Co", "Co", "Co", "Co", "Co", "Co", "Co", "Co", "Co", "Co", "Co", "Co", "Co", "Co", "Co", "Co", "Co", "Co", "Co", "Co", "Co", "Co", "Co", "Co", "Co", "Co", "Co", "Co", "Co", "Co", "Co", "Co"], "cell": [[9.8848, 0.0, 0.0], [-4.9424, 8.560488, 0.0], [0.0, 0.0, 12.0507]], "positions": [[-0.0, 0.0, -0.0], [-0.0, 1.426748, 2.00845], [-0.0, 0.0, 4.0169], [-0.0, 1.426748, 6.02535], [-0.0, 0.0, 8.0338], [-0.0, 1.426748, 10.04225], [-1.2356, 2.140122, -0.0], [-1.2356, 3.56687, 2.00845], [-1.2356, 2.140122, 4.0169], [-1.2356, 3.56687, 6.02535], [-1.2356, 2.140122, 8.0338], [-1.2356, 3.56687, 10.04225], [-2.4712, 4.280244, -0.0], [-2.4712, 5.706992, 2.00845], [-2.4712, 4.280244, 4.0169], [-2.4712, 5.706992, 6.02535], [-2.4712, 4.280244, 8.0338], [-2.4712, 5.706992, 10.04225], [-3.7068, 6.420366, -0.0], [-3.7068, 7.847114, 2.00845], [-3.7068, 6.420366, 4.0169], [-3.7068, 7.847114, 6.02535], [-3.7068, 6.420366, 8.0338], [-3.7068, 7.847114, 10.04225], [2.4712, 0.0, -0.0], [2.4712, 1.426748, 2.00845], [2.4712, 0.0, 4.0169], [2.4712, 1.426748, 6.02535], [2.4712, 0.0, 8.0338], [2.4712, 1.426748, 10.04225], [1.2356, 2.140122, -0.0], [1.2356, 3.56687, 2.00845], [1.2356, 2.140122, 4.0169], [1.2356, 3.56687, 6.02535], [1.2356, 2.140122, 8.0338], [1.2356, 3.56687, 10.04225], [-0.0, 4.280244, -0.0], [-0.0, 5.706992, 2.00845], [-0.0, 4.280244, 4.0169], [-0.0, 5.706992, 6.02535], [-0.0, 4.280244, 8.0338], [-0.0, 5.706992, 10.04225], [-1.2356, 6.420366, -0.0], [-1.2356, 7.847114, 2.00845], [-1.2356, 6.420366, 4.0169], [-1.2356, 7.847114, 6.02535], [-1.2356, 6.420366, 8.0338], [-1.2356, 7.847114, 10.04225], [4.9424, 0.0, -0.0], [4.9424, 1.426748, 2.00845], [4.9424, 0.0, 4.0169], [4.9424, 1.426748, 6.02535], [4.9424, 0.0, 8.0338], [4.9424, 1.426748, 10.04225], [3.7068, 2.140122, -0.0], [3.7068, 3.56687, 2.00845], [3.7068, 2.140122, 4.0169], [3.7068, 3.56687, 6.02535], [3.7068, 2.140122, 8.0338], [3.7068, 3.56687, 10.04225], [2.4712, 4.280244, -0.0], [2.4712, 5.706992, 2.00845], [2.4712, 4.280244, 4.0169], [2.4712, 5.706992, 6.02535], [2.4712, 4.280244, 8.0338], [2.4712, 5.706992, 10.04225], [1.2356, 6.420366, -0.0], [1.2356, 7.847114, 2.00845], [1.2356, 6.420366, 4.0169], [1.2356, 7.847114, 6.02535], [1.2356, 6.420366, 8.0338], [1.2356, 7.847114, 10.04225], [7.4136, 0.0, -0.0], [7.4136, 1.426748, 2.00845], [7.4136, 0.0, 4.0169], [7.4136, 1.426748, 6.02535], [7.4136, 0.0, 8.0338], [7.4136, 1.426748, 10.04225], [6.178, 2.140122, -0.0], [6.178, 3.56687, 2.00845], [6.178, 2.140122, 4.0169], [6.178, 3.56687, 6.02535], [6.178, 2.140122, 8.0338], [6.178, 3.56687, 10.04225], [4.9424, 4.280244, -0.0], [4.9424, 5.706992, 2.00845], [4.9424, 4.280244, 4.0169], [4.9424, 5.706992, 6.02535], [4.9424, 4.280244, 8.0338], [4.9424, 5.706992, 10.04225], [3.7068, 6.420366, -0.0], [3.7068, 7.847114, 2.00845], [3.7068, 6.420366, 4.0169], [3.7068, 7.847114, 6.02535], [3.7068, 6.420366, 8.0338], [3.7068, 7.847114, 10.04225]]}}, {"cell": "grain with one Ge", "site": "in place of one Co, 12 neighbours at 2.50–2.51 Å and the next at 3.50", "energy_from_the_grain_eV": 0.0, "dft_version": "0.2.0", "k_mesh": [7, 7, 5], "energy_eV": -491797.6125803897, "stress_GPa": [[-0.7922, -0.0, -0.0], [-0.0, -0.7922, -0.0], [-0.0, -0.0, -0.935]], "total_site_moment_bohr_magnetons": 178.29, "start_made_by": "relaxation in the learned potential PET-OMat", "start_angstrom": {"symbols": ["Ge", "Co", "Co", "Co", "Co", "Co", "Co", "Co", "Co", "Co", "Co", "Co", "Co", "Co", "Co", "Co", "Co", "Co", "Co", "Co", "Co", "Co", "Co", "Co", "Co", "Co", "Co", "Co", "Co", "Co", "Co", "Co", "Co", "Co", "Co", "Co", "Co", "Co", "Co", "Co", "Co", "Co", "Co", "Co", "Co", "Co", "Co", "Co", "Co", "Co", "Co", "Co", "Co", "Co", "Co", "Co", "Co", "Co", "Co", "Co", "Co", "Co", "Co", "Co", "Co", "Co", "Co", "Co", "Co", "Co", "Co", "Co", "Co", "Co", "Co", "Co", "Co", "Co", "Co", "Co", "Co", "Co", "Co", "Co", "Co", "Co", "Co", "Co", "Co", "Co", "Co", "Co", "Co", "Co", "Co", "Co"], "cell": [[9.8848, 0.0, 0.0], [-4.9424, 8.560488, 0.0], [0.0, 0.0, 12.0507]], "positions": [[0.000944, 0.003896, 0.004883], [0.000944, 1.447365, 2.052675], [0.000944, 0.003896, 4.028824], [0.000944, 1.431911, 6.030233], [0.000944, 0.003896, 8.031642], [0.000944, 1.447365, 10.007791], [-1.251777, 2.169989, 0.004883], [-1.235066, 3.574258, 2.016115], [-1.236011, 2.146261, 4.024209], [-1.234347, 3.571879, 6.030233], [-1.236011, 2.146261, 8.036257], [-1.235066, 3.574258, 10.044351], [-2.467624, 4.28566, 0.004883], [-2.467437, 5.708787, 2.016115], [-2.470317, 4.284105, 4.023957], [-2.469138, 5.7106, 6.030233], [-2.470317, 4.284105, 8.036509], [-2.467437, 5.708787, 10.044351], [-3.691925, 6.396449, 0.004883], [-3.691375, 7.84265, 2.052675], [-3.704591, 6.421967, 4.024209], [-3.704759, 7.850377, 6.030233], [-3.704591, 6.421967, 8.036257], [-3.691375, 7.84265, 10.007791], [2.503196, 0.005738, 0.004883], [2.477918, 1.433978, 2.015532], [2.474764, 0.003949, 4.024209], [2.471986, 1.430553, 6.030233], [2.474764, 0.003949, 8.036257], [2.477918, 1.433978, 10.044934], [1.253665, 2.169989, 0.004883], [1.236954, 3.574258, 2.016115], [1.237899, 2.146261, 4.024209], [1.236235, 3.571879, 6.030233], [1.237899, 2.146261, 8.036257], [1.236954, 3.574258, 10.044351], [0.000944, 4.287157, 0.004883], [0.000944, 5.710888, 2.014532], [0.000944, 4.284732, 4.02216], [0.000944, 5.710888, 6.030233], [0.000944, 4.284732, 8.038306], [0.000944, 5.710888, 10.045935], [-1.232044, 6.422754, 0.004883], [-1.231427, 7.84962, 2.016115], [-1.234143, 6.423966, 4.02216], [-1.233847, 7.850187, 6.030233], [-1.234143, 6.423966, 8.038306], [-1.231427, 7.84962, 10.044351], [4.943344, 0.000858, 0.004883], [4.943344, 1.429803, 2.01485], [4.943344, 0.003967, 4.023957], [4.943344, 1.430934, 6.030233], [4.943344, 0.003967, 8.036509], [4.943344, 1.429803, 10.045616], [3.711287, 2.146064, 0.004883], [3.707015, 3.571187, 2.01485], [3.707591, 2.14393, 4.022216], [3.707995, 3.570621, 6.030233], [3.707591, 2.14393, 8.03825], [3.707015, 3.571187, 10.045616], [2.469512, 4.28566, 0.004883], [2.469325, 5.708787, 2.016115], [2.472205, 4.284105, 4.023957], [2.471026, 5.7106, 6.030233], [2.472205, 4.284105, 8.036509], [2.469325, 5.708787, 10.044351], [1.233932, 6.422754, 0.004883], [1.233315, 7.84962, 2.016115], [1.236031, 6.423966, 4.02216], [1.235735, 7.850187, 6.030233], [1.236031, 6.423966, 8.038306], [1.233315, 7.84962, 10.044351], [7.383492, 0.005738, 0.004883], [7.40877, 1.433978, 2.015532], [7.411924, 0.003949, 4.024209], [7.414702, 1.430553, 6.030233], [7.411924, 0.003949, 8.036257], [7.40877, 1.433978, 10.044934], [6.175401, 2.146064, 0.004883], [6.179673, 3.571187, 2.01485], [6.179097, 2.14393, 4.022216], [6.178693, 3.570621, 6.030233], [6.179097, 2.14393, 8.03825], [6.179673, 3.571187, 10.045616], [4.943344, 4.280049, 0.004883], [4.943344, 5.704221, 2.015532], [4.943344, 4.284318, 4.022216], [4.943344, 5.711071, 6.030233], [4.943344, 4.284318, 8.03825], [4.943344, 5.704221, 10.044934], [3.693813, 6.396449, 0.004883], [3.693263, 7.84265, 2.052675], [3.706479, 6.421967, 4.024209], [3.706647, 7.850377, 6.030233], [3.706479, 6.421967, 8.036257], [3.693263, 7.84265, 10.007791]]}, "relaxed_by_dft_angstrom": {"symbols": ["Ge", "Co", "Co", "Co", "Co", "Co", "Co", "Co", "Co", "Co", "Co", "Co", "Co", "Co", "Co", "Co", "Co", "Co", "Co", "Co", "Co", "Co", "Co", "Co", "Co", "Co", "Co", "Co", "Co", "Co", "Co", "Co", "Co", "Co", "Co", "Co", "Co", "Co", "Co", "Co", "Co", "Co", "Co", "Co", "Co", "Co", "Co", "Co", "Co", "Co", "Co", "Co", "Co", "Co", "Co", "Co", "Co", "Co", "Co", "Co", "Co", "Co", "Co", "Co", "Co", "Co", "Co", "Co", "Co", "Co", "Co", "Co", "Co", "Co", "Co", "Co", "Co", "Co", "Co", "Co", "Co", "Co", "Co", "Co", "Co", "Co", "Co", "Co", "Co", "Co", "Co", "Co", "Co", "Co", "Co", "Co"], "cell": [[9.8848, 0.0, 0.0], [-4.9424, 8.560488, 0.0], [0.0, 0.0, 12.0507]], "positions": [[0.000944, 0.003896, 0.004883], [0.000944, 1.44213, 2.056173], [0.000944, 0.003896, 4.05506], [0.000944, 1.437415, 6.030233], [0.000944, 0.003896, 8.005406], [0.000944, 1.44213, 10.004293], [-1.246842, 2.169359, 0.004883], [-1.235585, 3.577301, 2.012731], [-1.235479, 2.146175, 4.015367], [-1.234974, 3.57197, 6.030233], [-1.235479, 2.146175, 8.045099], [-1.235585, 3.577301, 10.047735], [-2.472118, 4.283066, 0.004883], [-2.465061, 5.706817, 2.012731], [-2.469662, 4.284483, 4.022034], [-2.469372, 5.710011, 6.030233], [-2.469662, 4.284483, 8.038432], [-2.465061, 5.706817, 10.047735], [-3.690003, 6.401039, 0.004883], [-3.695909, 7.845267, 2.056173], [-3.7044, 6.422471, 4.015367], [-3.699992, 7.847625, 6.030233], [-3.7044, 6.422471, 8.045099], [-3.695909, 7.845267, 10.004293], [2.500183, 0.001779, 0.004883], [2.482285, 1.4365, 2.020381], [2.474423, 0.003531, 4.015367], [2.471616, 1.430339, 6.030233], [2.474423, 0.003531, 8.045099], [2.482285, 1.4365, 10.040085], [1.24873, 2.169359, 0.004883], [1.237473, 3.577301, 2.012731], [1.237367, 2.146175, 4.015367], [1.236862, 3.57197, 6.030233], [1.237367, 2.146175, 8.045099], [1.237473, 3.577301, 10.047735], [0.000944, 4.298001, 0.004883], [0.000944, 5.710888, 2.021531], [0.000944, 4.285179, 4.026053], [0.000944, 5.710888, 6.030233], [0.000944, 4.285179, 8.034413], [0.000944, 5.710888, 10.038935], [-1.222652, 6.417332, 0.004883], [-1.228532, 7.848547, 2.012731], [-1.233756, 6.423743, 4.026053], [-1.233454, 7.850684, 6.030233], [-1.233756, 6.423743, 8.034413], [-1.228532, 7.848547, 10.047735], [4.943344, 0.006046, 0.004883], [4.943344, 1.430503, 2.014684], [4.943344, 0.00321, 4.022034], [4.943344, 1.429113, 6.030233], [4.943344, 0.00321, 8.038432], [4.943344, 1.430503, 10.045782], [3.713243, 2.147193, 0.004883], [3.707621, 3.570837, 2.014684], [3.708224, 2.144295, 4.024299], [3.706418, 3.571532, 6.030233], [3.708224, 2.144295, 8.036167], [3.707621, 3.570837, 10.045782], [2.474006, 4.283066, 0.004883], [2.466949, 5.706817, 2.012731], [2.47155, 4.284483, 4.022034], [2.47126, 5.710011, 6.030233], [2.47155, 4.284483, 8.038432], [2.466949, 5.706817, 10.047735], [1.22454, 6.417332, 0.004883], [1.23042, 7.848547, 2.012731], [1.235644, 6.423743, 4.026053], [1.235342, 7.850684, 6.030233], [1.235644, 6.423743, 8.034413], [1.23042, 7.848547, 10.047735], [7.386505, 0.001779, 0.004883], [7.404403, 1.4365, 2.020381], [7.412265, 0.003531, 4.015367], [7.415072, 1.430339, 6.030233], [7.412265, 0.003531, 8.045099], [7.404403, 1.4365, 10.040085], [6.173445, 2.147193, 0.004883], [6.179067, 3.570837, 2.014684], [6.178464, 2.144295, 4.024299], [6.18027, 3.571532, 6.030233], [6.178464, 2.144295, 8.036167], [6.179067, 3.570837, 10.045782], [4.943344, 4.277791, 0.004883], [4.943344, 5.699178, 2.020381], [4.943344, 4.283587, 4.024299], [4.943344, 5.711498, 6.030233], [4.943344, 4.283587, 8.036167], [4.943344, 5.699178, 10.040085], [3.691891, 6.401039, 0.004883], [3.697797, 7.845267, 2.056173], [3.706288, 6.422471, 4.015367], [3.70188, 7.847625, 6.030233], [3.706288, 6.422471, 8.045099], [3.697797, 7.845267, 10.004293]]}}, {"cell": "clean (11-22) twin boundary", "dft_version": "0.2.0", "k_mesh": [5, 5, 2], "energy_eV": -410519.5424346271, "stress_GPa": [[1.3604, -0.0, -0.0], [-0.0, 0.4799, -0.1752], [-0.0, -0.1752, 0.0908]], "total_site_moment_bohr_magnetons": 152.52, "start_made_by": "relaxation in the learned potential PET-OMat", "start_angstrom": {"symbols": ["Co", "Co", "Co", "Co", "Co", "Co", "Co", "Co", "Co", "Co", "Co", "Co", "Co", "Co", "Co", "Co", "Co", "Co", "Co", "Co", "Co", "Co", "Co", "Co", "Co", "Co", "Co", "Co", "Co", "Co", "Co", "Co", "Co", "Co", "Co", "Co", "Co", "Co", "Co", "Co", "Co", "Co", "Co", "Co", "Co", "Co", "Co", "Co", "Co", "Co", "Co", "Co", "Co", "Co", "Co", "Co", "Co", "Co", "Co", "Co", "Co", "Co", "Co", "Co", "Co", "Co", "Co", "Co", "Co", "Co", "Co", "Co", "Co", "Co", "Co", "Co", "Co", "Co", "Co", "Co"], "cell": [[4.280244, 4.716176, -0.0], [-4.280244, 4.716176, -0.0], [0.0, 0.786029, 21.322806]], "positions": [[0.723944, 2.575243, 16.57412], [1.429356, 4.933331, 16.57412], [-1.423323, 6.639956, 17.659697], [-0.703622, 8.998044, 17.659697], [-3.556902, 5.983425, 18.693677], [1.429957, 3.625337, 18.693677], [2.86173, 5.321001, 19.757704], [-0.70843, 7.679089, 19.757704], [0.722395, 4.665199, 20.803039], [-2.849339, 7.023287, 20.803039], [2.862517, 3.218918, 0.538792], [-0.709217, 5.577006, 0.538792], [0.721608, 2.563116, 1.584127], [-2.848552, 4.921204, 1.584127], [-1.41678, 6.616868, 2.648154], [3.570079, 4.25878, 2.648154], [0.716799, 1.244161, 3.682134], [1.4365, 3.602249, 3.682134], [-1.416178, 5.308874, 4.767712], [-0.710766, 7.666962, 4.767712], [3.580911, 5.60091, 15.579038], [-1.427612, 7.958998, 15.579038], [0.703545, 3.863299, 14.423604], [-2.830489, 6.221387, 14.423604], [-1.425213, 7.945922, 13.262714], [-0.701731, 5.587834, 13.262714], [0.724181, 2.568097, 12.275909], [1.429119, 4.926185, 12.275909], [-1.421159, 6.626844, 11.177672], [-0.705785, 8.984932, 11.177672], [0.718963, 1.257273, 10.164159], [1.434337, 3.615361, 10.164159], [-1.415941, 5.31602, 9.065922], [-0.711003, 7.674108, 9.065922], [0.714909, 4.65437, 8.079118], [1.438391, 2.296283, 8.079118], [2.843667, 4.020818, 6.918227], [-0.690367, 6.378906, 6.918227], [1.440789, 2.283207, 5.762793], [-3.567734, 4.641295, 5.762793], [0.723944, 7.291419, 16.57412], [-2.850888, 4.933331, 16.57412], [2.856921, 6.639956, 17.659697], [-0.703622, 4.281868, 17.659697], [0.723342, 5.983425, 18.693677], [1.429957, 8.341513, 18.693677], [-1.418514, 5.321001, 19.757704], [-0.70843, 2.962913, 19.757704], [0.722395, 9.381375, 20.803039], [1.430905, 7.023287, 20.803039], [-1.417727, 3.218918, 0.538792], [-0.709217, 0.86083, 0.538792], [0.721608, 7.279292, 1.584127], [1.431692, 4.921204, 1.584127], [-1.41678, 1.900692, 2.648154], [-0.710165, 4.25878, 2.648154], [0.716799, 5.960337, 3.682134], [-2.843743, 3.602249, 3.682134], [2.864065, 5.308874, 4.767712], [-0.710766, 2.950786, 4.767712], [-0.699333, 5.60091, 15.579038], [-1.427612, 3.242822, 15.579038], [0.703545, 8.579475, 14.423604], [1.449755, 6.221387, 14.423604], [-1.425213, 3.229747, 13.262714], [3.578513, 5.587834, 13.262714], [0.724181, 7.284273, 12.275909], [-2.851125, 4.926185, 12.275909], [2.859085, 6.626844, 11.177672], [-0.705785, 4.268756, 11.177672], [0.718963, 5.973449, 10.164159], [-2.845907, 3.615361, 10.164159], [2.864303, 5.31602, 9.065922], [-0.711003, 2.957932, 9.065922], [-3.565335, 4.65437, 8.079118], [1.438391, 7.012458, 8.079118], [-1.436577, 4.020818, 6.918227], [-0.690367, 1.66273, 6.918227], [1.440789, 6.999383, 5.762793], [0.71251, 4.641295, 5.762793]]}, "relaxed_by_dft_angstrom": {"symbols": ["Co", "Co", "Co", "Co", "Co", "Co", "Co", "Co", "Co", "Co", "Co", "Co", "Co", "Co", "Co", "Co", "Co", "Co", "Co", "Co", "Co", "Co", "Co", "Co", "Co", "Co", "Co", "Co", "Co", "Co", "Co", "Co", "Co", "Co", "Co", "Co", "Co", "Co", "Co", "Co", "Co", "Co", "Co", "Co", "Co", "Co", "Co", "Co", "Co", "Co", "Co", "Co", "Co", "Co", "Co", "Co", "Co", "Co", "Co", "Co", "Co", "Co", "Co", "Co", "Co", "Co", "Co", "Co", "Co", "Co", "Co", "Co", "Co", "Co", "Co", "Co", "Co", "Co", "Co", "Co"], "cell": [[4.280244, 4.716176, 0.0], [-4.280244, 4.716176, 0.0], [0.0, 0.786029, 21.322806]], "positions": [[0.732962, 2.529974, 16.562484], [1.420337, 4.888062, 16.562484], [-1.426936, 6.599823, 17.658093], [-0.700009, 8.957911, 17.658093], [-3.56011, 5.962594, 18.68955], [1.433165, 3.604506, 18.68955], [2.861705, 5.31477, 19.758347], [-0.708406, 7.672858, 19.758347], [0.724321, 4.660887, 20.80102], [-2.851266, 7.018975, 20.80102], [2.864443, 3.22323, 0.540811], [-0.711144, 5.581318, 0.540811], [0.721583, 2.569347, 1.583484], [-2.848528, 4.927435, 1.583484], [-1.419988, 6.637699, 2.652281], [3.573287, 4.279611, 2.652281], [0.713186, 1.284294, 3.683738], [1.440113, 3.642382, 3.683738], [-1.40716, 5.354143, 4.779347], [-0.719785, 7.712231, 4.779347], [3.563577, 5.572901, 15.574572], [-1.410278, 7.930989, 15.574572], [0.697778, 3.814383, 14.421093], [-2.824722, 6.172471, 14.421093], [-1.410593, 7.943969, 13.262418], [-0.716351, 5.585881, 13.262418], [0.733114, 2.537089, 12.284213], [1.420186, 4.895177, 12.284213], [-1.429402, 6.611504, 11.176826], [-0.697543, 8.969592, 11.176826], [0.71072, 1.272613, 10.165005], [1.442579, 3.630701, 10.165005], [-1.407008, 5.347028, 9.057618], [-0.719936, 7.705116, 9.057618], [0.729529, 4.656324, 8.079413], [1.423771, 2.298236, 8.079413], [2.8379, 4.069734, 6.920738], [-0.6846, 6.427822, 6.920738], [1.423455, 2.311216, 5.76726], [-3.5504, 4.669304, 5.76726], [0.732962, 7.24615, 16.562484], [-2.859907, 4.888062, 16.562484], [2.853308, 6.599823, 17.658093], [-0.700009, 4.241735, 17.658093], [0.720134, 5.962594, 18.68955], [1.433165, 8.320682, 18.68955], [-1.418539, 5.31477, 19.758347], [-0.708406, 2.956682, 19.758347], [0.724321, 9.377063, 20.80102], [1.428978, 7.018975, 20.80102], [-1.415801, 3.22323, 0.540811], [-0.711144, 0.865142, 0.540811], [0.721583, 7.285523, 1.583484], [1.431716, 4.927435, 1.583484], [-1.419988, 1.921523, 2.652281], [-0.706957, 4.279611, 2.652281], [0.713186, 6.00047, 3.683738], [-2.840131, 3.642382, 3.683738], [2.873084, 5.354143, 4.779347], [-0.719785, 2.996055, 4.779347], [-0.716667, 5.572901, 15.574572], [-1.410278, 3.214813, 15.574572], [0.697778, 8.530559, 14.421093], [1.455522, 6.172471, 14.421093], [-1.410593, 3.227793, 13.262418], [3.563893, 5.585881, 13.262418], [0.733114, 7.253265, 12.284213], [-2.860058, 4.895177, 12.284213], [2.850842, 6.611504, 11.176826], [-0.697543, 4.253416, 11.176826], [0.71072, 5.988789, 10.165005], [-2.837665, 3.630701, 10.165005], [2.873236, 5.347028, 9.057618], [-0.719936, 2.98894, 9.057618], [-3.550715, 4.656324, 8.079413], [1.423771, 7.014412, 8.079413], [-1.442344, 4.069734, 6.920738], [-0.6846, 1.711646, 6.920738], [1.423455, 7.027392, 5.76726], [0.729844, 4.669304, 5.76726]]}}, {"cell": "(11-22) twin boundary with one Ge", "site": "in place of one Co, 0.0 Å from site 1, with like sites only 2.31 Å apart, 11 neighbours at 2.39–2.57 Å and the next at 3.43", "energy_from_the_grain_eV": -0.118, "dft_version": "0.2.0", "k_mesh": [5, 5, 2], "energy_eV": -409691.0189711447, "stress_GPa": [[0.6098, 0.0571, -0.0641], [0.0571, -0.1533, -0.1136], [-0.0641, -0.1136, -0.7244]], "total_site_moment_bohr_magnetons": 149.71, "start_made_by": "relaxation in the learned potential PET-OMat", "start_angstrom": {"symbols": ["Co", "Co", "Co", "Co", "Co", "Co", "Co", "Co", "Co", "Co", "Co", "Co", "Co", "Co", "Co", "Co", "Co", "Co", "Co", "Co", "Co", "Co", "Co", "Co", "Co", "Co", "Co", "Co", "Co", "Co", "Co", "Co", "Co", "Co", "Co", "Co", "Co", "Co", "Co", "Co", "Co", "Co", "Co", "Co", "Co", "Co", "Co", "Co", "Co", "Co", "Co", "Co", "Co", "Co", "Co", "Co", "Co", "Co", "Co", "Co", "Co", "Co", "Co", "Co", "Co", "Co", "Co", "Co", "Co", "Co", "Co", "Co", "Co", "Co", "Co", "Ge", "Co", "Co", "Co", "Co"], "cell": [[4.280244, 4.716176, 0.0], [-4.280244, 4.716176, 0.0], [0.0, 0.786029, 21.322806]], "positions": [[0.736048, 2.531479, 16.570765], [1.424218, 4.889772, 16.570565], [-1.424116, 6.600392, 17.665139], [-0.696384, 8.958996, 17.664588], [-3.557353, 5.963053, 18.694897], [1.436684, 3.605493, 18.694342], [2.864191, 5.315114, 19.762086], [-0.70495, 7.673583, 19.761598], [0.726988, 4.661175, 20.803273], [-2.847759, 7.019409, 20.802736], [2.866896, 3.223323, 0.541526], [-0.707496, 5.581702, 0.541116], [0.723497, 2.569664, 1.581799], [-2.845125, 4.92862, 1.580674], [-1.41705, 6.637245, 2.648925], [3.576386, 4.279984, 2.64921], [0.716533, 1.284057, 3.679283], [1.442486, 3.639541, 3.679788], [-1.403601, 5.354196, 4.773063], [-0.719531, 7.714113, 4.771654], [3.566759, 5.574012, 15.584025], [-1.40688, 7.931488, 15.584758], [0.700703, 3.817317, 14.432386], [-2.822486, 6.177154, 14.43518], [-1.407074, 7.946599, 13.274818], [-0.713379, 5.59117, 13.275643], [0.737993, 2.53866, 12.297091], [1.425614, 4.8988, 12.299047], [-1.42297, 6.615819, 11.191187], [-0.690221, 8.977107, 11.195385], [0.719234, 1.279857, 10.179018], [1.452638, 3.630478, 10.177223], [-1.399573, 5.353093, 9.073593], [-0.737973, 7.722893, 9.077893], [0.728584, 4.626705, 8.084009], [1.434664, 2.305869, 8.088279], [2.843715, 4.065732, 6.914446], [-0.690793, 6.418367, 6.906536], [1.429103, 2.307457, 5.770257], [-3.557173, 4.682778, 5.750306], [0.735651, 7.247562, 16.571016], [-2.856241, 4.889486, 16.570536], [2.856282, 6.600255, 17.665337], [-0.696545, 4.242795, 17.664507], [0.722521, 5.963163, 18.694857], [1.436746, 8.321472, 18.694435], [-1.415835, 5.314949, 19.76221], [-0.704667, 2.957453, 19.76176], [0.7264, 9.377457, 20.802956], [1.432435, 7.019718, 20.802594], [-1.413703, 3.223679, 0.541282], [-0.707981, 0.865911, 0.540844], [0.724579, 7.285595, 1.582198], [1.434811, 4.927263, 1.582092], [-1.41738, 1.919948, 2.649283], [-0.704941, 4.279577, 2.649531], [0.715741, 5.999197, 3.680532], [-2.837974, 3.638951, 3.682348], [2.872642, 5.354023, 4.773049], [-0.71693, 2.995525, 4.770499], [-0.713918, 5.573593, 15.584433], [-1.407634, 3.214528, 15.585151], [0.702086, 8.534631, 14.431571], [1.457815, 6.17499, 14.432749], [-1.406704, 3.229188, 13.275226], [3.568614, 5.590671, 13.274492], [0.736979, 7.255987, 12.30077], [-2.855142, 4.896045, 12.29275], [2.858979, 6.616073, 11.194105], [-0.693384, 4.258768, 11.196999], [0.711904, 5.968459, 10.203774], [-2.83051, 3.657819, 10.201943], [2.890112, 5.321971, 9.079198], [-0.684165, 2.999579, 9.084649], [-3.544431, 4.708528, 8.067769], [1.419607, 7.026589, 8.093932], [-1.442136, 4.092499, 6.905979], [-0.660233, 1.71622, 6.897504], [1.417625, 7.026404, 5.730634], [0.730911, 4.653498, 5.76142]]}, "relaxed_by_dft_angstrom": {"symbols": ["Co", "Co", "Co", "Co", "Co", "Co", "Co", "Co", "Co", "Co", "Co", "Co", "Co", "Co", "Co", "Co", "Co", "Co", "Co", "Co", "Co", "Co", "Co", "Co", "Co", "Co", "Co", "Co", "Co", "Co", "Co", "Co", "Co", "Co", "Co", "Co", "Co", "Co", "Co", "Co", "Co", "Co", "Co", "Co", "Co", "Co", "Co", "Co", "Co", "Co", "Co", "Co", "Co", "Co", "Co", "Co", "Co", "Co", "Co", "Co", "Co", "Co", "Co", "Co", "Co", "Co", "Co", "Co", "Co", "Co", "Co", "Co", "Co", "Co", "Co", "Ge", "Co", "Co", "Co", "Co"], "cell": [[4.280244, 4.716176, 0.0], [-4.280244, 4.716176, 0.0], [0.0, 0.786029, 21.322806]], "positions": [[0.736643, 2.521076, 16.571305], [1.423114, 4.879457, 16.571053], [-1.425462, 6.591463, 17.665085], [-0.694736, 8.949906, 17.666018], [-3.560157, 5.960674, 18.695849], [1.438937, 3.602238, 18.695144], [2.861973, 5.312064, 19.76252], [-0.70438, 7.670118, 19.763058], [0.724616, 4.658888, 20.8], [-2.847383, 7.016791, 20.800931], [2.864274, 3.227733, 0.539949], [-0.708391, 5.583154, 0.538622], [0.720309, 2.576059, 1.575999], [-2.848619, 4.932205, 1.576796], [-1.420351, 6.637507, 2.642074], [3.572601, 4.281806, 2.643862], [0.714256, 1.289672, 3.671772], [1.43602, 3.640641, 3.674459], [-1.406428, 5.363967, 4.773829], [-0.729421, 7.719915, 4.761898], [3.565691, 5.562501, 15.589478], [-1.405324, 7.922507, 15.591323], [0.70254, 3.811119, 14.439064], [-2.821245, 6.170751, 14.436735], [-1.405785, 7.955914, 13.281778], [-0.710195, 5.612405, 13.276288], [0.743057, 2.542752, 12.303596], [1.423827, 4.910173, 12.296927], [-1.418217, 6.624464, 11.198419], [-0.689198, 8.987094, 11.200873], [0.730432, 1.270414, 10.187733], [1.450903, 3.624289, 10.187045], [-1.394918, 5.346512, 9.091693], [-0.734548, 7.724605, 9.070763], [0.73509, 4.632679, 8.073943], [1.444656, 2.3124, 8.090252], [2.852983, 4.07062, 6.904267], [-0.685691, 6.414539, 6.912324], [1.426661, 2.309466, 5.774099], [-3.566712, 4.693112, 5.734649], [0.736374, 7.237109, 16.570234], [-2.856477, 4.879592, 16.570603], [2.854407, 6.591722, 17.665942], [-0.694974, 4.23374, 17.665687], [0.719738, 5.961055, 18.696041], [1.43869, 8.318274, 18.695178], [-1.418249, 5.312279, 19.762207], [-0.703992, 2.953727, 19.762639], [0.72429, 9.375981, 20.800571], [1.432209, 7.017219, 20.801612], [-1.417328, 3.226719, 0.537377], [-0.709398, 0.868212, 0.538602], [0.721446, 7.290262, 1.57915], [1.431673, 4.930861, 1.577655], [-1.421263, 1.924449, 2.642619], [-0.709831, 4.278449, 2.643587], [0.716007, 6.009025, 3.677887], [-2.843846, 3.646763, 3.682647], [2.864522, 5.362979, 4.765427], [-0.722839, 2.99455, 4.754919], [-0.713774, 5.561847, 15.58824], [-1.405207, 3.204978, 15.59124], [0.702371, 8.526465, 14.437996], [1.462105, 6.168542, 14.435324], [-1.402259, 3.245537, 13.282567], [3.572003, 5.601304, 13.275066], [0.747531, 7.265766, 12.306679], [-2.848575, 4.906721, 12.297809], [2.865948, 6.614276, 11.201656], [-0.694394, 4.268687, 11.198179], [0.719005, 5.952747, 10.22096], [-2.832117, 3.656633, 10.185388], [2.890343, 5.297218, 9.099399], [-0.670328, 2.999417, 9.085241], [-3.544073, 4.719676, 8.060018], [1.441266, 7.025121, 8.10804], [-1.449803, 4.098707, 6.901541], [-0.671228, 1.723757, 6.899081], [1.393673, 7.02419, 5.723101], [0.727968, 4.644082, 5.745444]]}}, {"cell": "(11-22) twin boundary with one Ge", "site": "in place of one Co, 0.0 Å from site 3, with like sites only 2.48 Å apart, 12 neighbours at 2.51–2.58 Å and the next at 3.47", "energy_from_the_grain_eV": -0.093, "dft_version": "0.2.0", "k_mesh": [5, 5, 2], "energy_eV": -409690.994845974, "stress_GPa": [[0.4753, 0.0217, -0.0115], [0.0217, -0.133, 0.0207], [-0.0115, 0.0207, -0.6268]], "total_site_moment_bohr_magnetons": 149.66, "start_made_by": "relaxation in the learned potential PET-OMat", "start_angstrom": {"symbols": ["Co", "Co", "Co", "Co", "Co", "Co", "Co", "Co", "Co", "Co", "Co", "Co", "Co", "Co", "Co", "Co", "Co", "Co", "Co", "Co", "Co", "Co", "Co", "Co", "Co", "Co", "Co", "Co", "Co", "Co", "Co", "Co", "Co", "Co", "Co", "Co", "Co", "Co", "Co", "Co", "Co", "Co", "Co", "Co", "Co", "Co", "Co", "Co", "Co", "Co", "Co", "Co", "Co", "Co", "Co", "Co", "Co", "Co", "Co", "Co", "Co", "Co", "Co", "Ge", "Co", "Co", "Co", "Co", "Co", "Co", "Co", "Co", "Co", "Co", "Co", "Co", "Co", "Co", "Co", "Co"], "cell": [[4.280244, 4.716176, 0.0], [-4.280244, 4.716176, 0.0], [0.0, 0.786029, 21.322806]], "positions": [[0.738177, 2.532087, 16.576579], [1.429913, 4.876489, 16.598363], [-1.424262, 6.598154, 17.673217], [-0.695851, 8.953271, 17.673719], [-3.556101, 5.964147, 18.701782], [1.436647, 3.609686, 18.695946], [2.865423, 5.31592, 19.770262], [-0.705785, 7.672845, 19.769885], [0.728434, 4.659885, 20.810441], [-2.846978, 7.017531, 20.812139], [2.867912, 3.222474, 0.549658], [-0.706488, 5.580934, 0.549378], [0.724843, 2.568698, 1.591081], [-2.844535, 4.927203, 1.589953], [-1.416567, 6.636671, 2.658648], [3.577434, 4.278867, 2.658135], [0.716648, 1.282643, 3.689316], [1.444516, 3.64119, 3.688387], [-1.40338, 5.353399, 4.783635], [-0.715826, 7.712231, 4.782662], [3.59631, 5.559155, 15.596168], [-1.408439, 7.923127, 15.58662], [0.694566, 3.780713, 14.425471], [-2.831172, 6.180225, 14.425401], [-1.410063, 7.944552, 13.26069], [-0.744982, 5.580336, 13.256943], [0.737238, 2.54633, 12.280151], [1.429858, 4.89029, 12.256966], [-1.427867, 6.618309, 11.171683], [-0.692999, 8.972741, 11.171185], [0.713921, 1.282809, 10.163214], [1.445342, 3.643558, 10.16846], [-1.40361, 5.355812, 9.055415], [-0.71792, 7.71378, 9.056485], [0.73343, 4.664121, 8.080418], [1.426709, 2.307156, 8.078403], [2.841017, 4.072787, 6.922176], [-0.679776, 6.431009, 6.921702], [1.427928, 2.308308, 5.769635], [-3.547165, 4.665981, 5.770333], [0.726254, 7.265231, 16.595199], [-2.854192, 4.895437, 16.569913], [2.860572, 6.596598, 17.67279], [-0.694495, 4.239133, 17.671616], [0.722471, 5.965459, 18.704278], [1.437864, 8.321135, 18.700778], [-1.414761, 5.314992, 19.770208], [-0.704024, 2.957146, 19.768029], [0.727353, 9.37647, 20.810546], [1.433061, 7.019517, 20.810888], [-1.412167, 3.222663, 0.549493], [-0.707126, 0.865298, 0.549366], [0.725251, 7.28475, 1.591099], [1.436016, 4.926743, 1.590685], [-1.416473, 1.920341, 2.658824], [-0.70302, 4.279008, 2.658105], [0.716402, 5.998757, 3.689013], [-2.835607, 3.641561, 3.688222], [2.877027, 5.353337, 4.78332], [-0.715512, 2.996339, 4.782719], [-0.746095, 5.558451, 15.588132], [-1.396372, 3.227198, 15.597682], [0.703621, 8.558658, 14.425403], [1.467852, 6.145507, 14.425881], [-1.398537, 3.25056, 13.247908], [3.597121, 5.5807, 13.250706], [0.725487, 7.278694, 12.26128], [-2.855196, 4.909517, 12.285607], [2.856668, 6.616526, 11.173541], [-0.692165, 4.258723, 11.172812], [0.713035, 5.999969, 10.160049], [-2.833251, 3.639286, 10.163479], [2.876097, 5.356545, 9.056335], [-0.716904, 2.997326, 9.058249], [-3.547499, 4.665746, 8.080417], [1.425915, 7.024377, 8.078379], [-1.439284, 4.07295, 6.922566], [-0.680558, 1.714854, 6.922055], [1.428278, 7.02484, 5.768461], [0.733425, 4.666514, 5.770275]]}, "relaxed_by_dft_angstrom": {"symbols": ["Co", "Co", "Co", "Co", "Co", "Co", "Co", "Co", "Co", "Co", "Co", "Co", "Co", "Co", "Co", "Co", "Co", "Co", "Co", "Co", "Co", "Co", "Co", "Co", "Co", "Co", "Co", "Co", "Co", "Co", "Co", "Co", "Co", "Co", "Co", "Co", "Co", "Co", "Co", "Co", "Co", "Co", "Co", "Co", "Co", "Co", "Co", "Co", "Co", "Co", "Co", "Co", "Co", "Co", "Co", "Co", "Co", "Co", "Co", "Co", "Co", "Co", "Co", "Ge", "Co", "Co", "Co", "Co", "Co", "Co", "Co", "Co", "Co", "Co", "Co", "Co", "Co", "Co", "Co", "Co"], "cell": [[4.280244, 4.716176, 0.0], [-4.280244, 4.716176, 0.0], [0.0, 0.786029, 21.322806]], "positions": [[0.730774, 2.524798, 16.592421], [1.434946, 4.866884, 16.589783], [-1.423028, 6.592953, 17.678497], [-0.702518, 8.940151, 17.672862], [-3.558168, 5.960541, 18.709309], [1.437334, 3.592201, 18.700882], [2.864977, 5.308656, 19.779865], [-0.706318, 7.658504, 19.769926], [0.727187, 4.658648, 20.815978], [-2.847144, 7.010629, 20.813941], [2.865626, 3.223857, 0.553263], [-0.70546, 5.579602, 0.552154], [0.72235, 2.572863, 1.592119], [-2.84295, 4.928693, 1.590964], [-1.420852, 6.640105, 2.658046], [3.580722, 4.279874, 2.656303], [0.712476, 1.29721, 3.689195], [1.446797, 3.653789, 3.688817], [-1.405857, 5.368589, 4.783895], [-0.71671, 7.724516, 4.782963], [3.598151, 5.544497, 15.590951], [-1.404098, 7.901519, 15.589265], [0.707347, 3.756733, 14.430105], [-2.804047, 6.174259, 14.428008], [-1.404142, 7.944964, 13.261097], [-0.720628, 5.567603, 13.249475], [0.733773, 2.553685, 12.267876], [1.436432, 4.895014, 12.268733], [-1.425405, 6.621188, 11.166211], [-0.698902, 8.967585, 11.173225], [0.713311, 1.285654, 10.159733], [1.447352, 3.63697, 10.163185], [-1.39991, 5.354974, 9.050496], [-0.721937, 7.708232, 9.051692], [0.735684, 4.651867, 8.074435], [1.425481, 2.288888, 8.077746], [2.839474, 4.084112, 6.916532], [-0.679306, 6.444566, 6.918195], [1.425754, 2.325111, 5.764154], [-3.548809, 4.681312, 5.764092], [0.719648, 7.272387, 16.61872], [-2.86345, 4.896473, 16.587697], [2.85767, 6.596356, 17.691882], [-0.701462, 4.221921, 17.677064], [0.722811, 5.950686, 18.711904], [1.431799, 8.305223, 18.70271], [-1.415905, 5.310087, 19.774904], [-0.703886, 2.948464, 19.774621], [0.725903, 9.375844, 20.818134], [1.432966, 7.010216, 20.810976], [-1.414773, 3.226482, 0.554553], [-0.706368, 0.863472, 0.551139], [0.723068, 7.288938, 1.591422], [1.437296, 4.928015, 1.589056], [-1.42115, 1.924187, 2.65816], [-0.699398, 4.279919, 2.657273], [0.713149, 6.012939, 3.689113], [-2.834162, 3.653736, 3.688747], [2.87546, 5.367284, 4.783476], [-0.717745, 3.009555, 4.784141], [-0.727113, 5.518317, 15.590059], [-1.407636, 3.210439, 15.59945], [0.733579, 8.576997, 14.42817], [1.450062, 6.175215, 14.427412], [-1.404607, 3.260165, 13.253196], [3.601658, 5.589054, 13.256293], [0.723112, 7.303272, 12.240161], [-2.86134, 4.925098, 12.269634], [2.855675, 6.624647, 11.15495], [-0.696514, 4.249294, 11.166103], [0.714309, 5.992099, 10.156096], [-2.838036, 3.63543, 10.158125], [2.878396, 5.355822, 9.045512], [-0.717061, 2.997003, 9.046077], [-3.548713, 4.657439, 8.075615], [1.424322, 7.010286, 8.081236], [-1.442717, 4.088048, 6.917866], [-0.682458, 1.72786, 6.91846], [1.426305, 7.039391, 5.766053], [0.730581, 4.682422, 5.762466]]}}, {"cell": "(11-22) twin boundary with one Ge", "site": "in place of one Co, 0.0 Å from site 2, with like sites only 2.46 Å apart, 12 neighbours at 2.48–2.58 Å and the next at 3.44", "energy_from_the_grain_eV": 0.035, "dft_version": "0.2.0", "k_mesh": [5, 5, 2], "energy_eV": -409690.86502203025, "stress_GPa": [[0.5396, -0.005, -0.0213], [-0.005, -0.1641, 0.0312], [-0.0213, 0.0312, -0.7426]], "total_site_moment_bohr_magnetons": 149.72, "start_made_by": "relaxation in the learned potential PET-OMat", "start_angstrom": {"symbols": ["Co", "Co", "Co", "Co", "Co", "Co", "Co", "Co", "Co", "Co", "Co", "Co", "Co", "Co", "Co", "Co", "Co", "Co", "Co", "Co", "Co", "Co", "Co", "Co", "Co", "Co", "Co", "Co", "Co", "Co", "Co", "Co", "Co", "Co", "Co", "Co", "Co", "Co", "Co", "Co", "Co", "Co", "Co", "Co", "Co", "Co", "Co", "Co", "Co", "Co", "Co", "Co", "Co", "Co", "Co", "Co", "Co", "Co", "Co", "Co", "Co", "Co", "Co", "Co", "Co", "Co", "Co", "Co", "Co", "Co", "Co", "Co", "Ge", "Co", "Co", "Co", "Co", "Co", "Co", "Co"], "cell": [[4.280244, 4.716176, 0.0], [-4.280244, 4.716176, 0.0], [0.0, 0.786029, 21.322806]], "positions": [[0.73611, 2.528775, 16.572749], [1.424288, 4.887294, 16.571901], [-1.423332, 6.597326, 17.666626], [-0.695481, 8.956169, 17.666671], [-3.556334, 5.960833, 18.696459], [1.437933, 3.603455, 18.69574], [2.865646, 5.313343, 19.76395], [-0.703282, 7.671919, 19.762999], [0.728662, 4.659975, 20.804931], [-2.845663, 7.018335, 20.803904], [2.869183, 3.222676, 0.542894], [-0.705574, 5.581229, 0.542377], [0.726743, 2.569355, 1.583466], [-2.842636, 4.927469, 1.583184], [-1.415045, 6.637074, 2.651518], [3.579452, 4.279776, 2.650225], [0.718278, 1.283709, 3.681062], [1.44622, 3.641969, 3.679801], [-1.398893, 5.355218, 4.774731], [-0.713307, 7.716456, 4.773833], [3.567033, 5.569755, 15.588442], [-1.40766, 7.927695, 15.58718], [0.700044, 3.815459, 14.433209], [-2.823843, 6.172181, 14.435176], [-1.41124, 7.944343, 13.277919], [-0.71411, 5.590111, 13.274505], [0.733398, 2.54416, 12.302292], [1.41812, 4.902151, 12.301689], [-1.430978, 6.609637, 11.184623], [-0.69214, 8.952307, 11.218616], [0.73546, 1.28351, 10.184768], [1.427439, 3.613139, 10.192894], [-1.403872, 5.353818, 9.066014], [-0.711999, 7.680969, 9.071502], [0.701056, 4.649799, 8.064049], [1.432157, 2.308798, 8.07812], [2.852704, 4.054851, 6.883762], [-0.681638, 6.433278, 6.918421], [1.432393, 2.310464, 5.75927], [-3.542006, 4.669132, 5.754392], [0.735682, 7.24435, 16.572287], [-2.854876, 4.886148, 16.572026], [2.856717, 6.597796, 17.667669], [-0.695795, 4.239912, 17.665275], [0.723428, 5.960867, 18.696443], [1.437953, 8.319453, 18.695833], [-1.414391, 5.313115, 19.76366], [-0.702955, 2.955983, 19.76311], [0.728474, 9.376058, 20.804691], [1.434478, 7.018497, 20.803882], [-1.411478, 3.222369, 0.542947], [-0.705099, 0.865368, 0.541985], [0.726358, 7.284617, 1.584011], [1.438619, 4.928157, 1.582979], [-1.413877, 1.922009, 2.650973], [-0.699615, 4.281703, 2.648393], [0.719117, 5.999999, 3.681232], [-2.832207, 3.641696, 3.680026], [2.875773, 5.356358, 4.772816], [-0.715768, 2.997298, 4.777126], [-0.714009, 5.569706, 15.584431], [-1.406907, 3.208772, 15.586179], [0.700948, 8.531877, 14.434433], [1.458192, 6.173001, 14.433254], [-1.40883, 3.233622, 13.271462], [3.566343, 5.588575, 13.280058], [0.732541, 7.263158, 12.302888], [-2.857638, 4.901351, 12.300852], [2.848754, 6.632682, 11.217635], [-0.697992, 4.258196, 11.19062], [0.688373, 6.005815, 10.187763], [-2.836018, 3.64252, 10.183473], [2.872011, 5.350105, 9.053785], [-0.718998, 3.023588, 9.056295], [-3.518388, 4.66364, 8.065785], [1.404916, 7.061291, 8.071969], [-1.438149, 4.080514, 6.925522], [-0.657021, 1.739553, 6.877838], [1.425918, 7.027818, 5.766113], [0.735169, 4.666839, 5.761432]]}, "relaxed_by_dft_angstrom": {"symbols": ["Co", "Co", "Co", "Co", "Co", "Co", "Co", "Co", "Co", "Co", "Co", "Co", "Co", "Co", "Co", "Co", "Co", "Co", "Co", "Co", "Co", "Co", "Co", "Co", "Co", "Co", "Co", "Co", "Co", "Co", "Co", "Co", "Co", "Co", "Co", "Co", "Co", "Co", "Co", "Co", "Co", "Co", "Co", "Co", "Co", "Co", "Co", "Co", "Co", "Co", "Co", "Co", "Co", "Co", "Co", "Co", "Co", "Co", "Co", "Co", "Co", "Co", "Co", "Co", "Co", "Co", "Co", "Co", "Co", "Co", "Co", "Co", "Ge", "Co", "Co", "Co", "Co", "Co", "Co", "Co"], "cell": [[4.280244, 4.716176, 0.0], [-4.280244, 4.716176, 0.0], [0.0, 0.786029, 21.322806]], "positions": [[0.737705, 2.517174, 16.573479], [1.424892, 4.875429, 16.571906], [-1.424741, 6.58899, 17.668218], [-0.69389, 8.946911, 17.668134], [-3.559313, 5.958559, 18.697582], [1.440303, 3.601007, 18.697737], [2.863628, 5.309968, 19.764504], [-0.701993, 7.668415, 19.764362], [0.726058, 4.657918, 20.802404], [-2.84521, 7.016193, 20.802069], [2.865992, 3.225435, 0.540788], [-0.70509, 5.584391, 0.539766], [0.723028, 2.575486, 1.579587], [-2.843435, 4.935495, 1.579509], [-1.418055, 6.642624, 2.645513], [3.580088, 4.283336, 2.643145], [0.716374, 1.295096, 3.680579], [1.445027, 3.651416, 3.671924], [-1.403275, 5.371285, 4.772924], [-0.715882, 7.728668, 4.768885], [3.566431, 5.55813, 15.594067], [-1.402506, 7.915858, 15.592705], [0.700467, 3.805513, 14.441618], [-2.820618, 6.164769, 14.446962], [-1.407018, 7.95633, 13.279875], [-0.713742, 5.589245, 13.284098], [0.745197, 2.554511, 12.309458], [1.41475, 4.90235, 12.313853], [-1.425898, 6.592378, 11.206477], [-0.695447, 8.949245, 11.220886], [0.741679, 1.287986, 10.184833], [1.426252, 3.603165, 10.201089], [-1.400844, 5.354466, 9.063422], [-0.722647, 7.669967, 9.084706], [0.711831, 4.652549, 8.06058], [1.42589, 2.303041, 8.079284], [2.859517, 4.061448, 6.891038], [-0.686781, 6.43344, 6.910736], [1.427779, 2.332431, 5.756793], [-3.535022, 4.678704, 5.749501], [0.737642, 7.234147, 16.573372], [-2.854252, 4.874704, 16.575327], [2.854951, 6.589506, 17.667419], [-0.693682, 4.229808, 17.667305], [0.721006, 5.95799, 18.697484], [1.440321, 8.316373, 18.698309], [-1.416702, 5.309917, 19.764555], [-0.701937, 2.952182, 19.764301], [0.726238, 9.374874, 20.803008], [1.435172, 7.016327, 20.801589], [-1.414523, 3.226583, 0.541171], [-0.705538, 0.868386, 0.540204], [0.72379, 7.290915, 1.577429], [1.437874, 4.933656, 1.577187], [-1.417221, 1.925054, 2.647202], [-0.701267, 4.284149, 2.643563], [0.716759, 6.008426, 3.67089], [-2.836345, 3.6513, 3.670254], [2.87501, 5.366824, 4.769669], [-0.720964, 3.007256, 4.769954], [-0.712844, 5.559605, 15.594113], [-1.404039, 3.199585, 15.588559], [0.705022, 8.525767, 14.441586], [1.459821, 6.167369, 14.439895], [-1.409314, 3.239333, 13.26962], [3.569787, 5.596991, 13.285206], [0.728047, 7.271288, 12.301843], [-2.856728, 4.900222, 12.313019], [2.856434, 6.626347, 11.222974], [-0.695759, 4.256613, 11.194118], [0.689159, 6.009429, 10.177002], [-2.830063, 3.638453, 10.196763], [2.873841, 5.345003, 9.075266], [-0.724359, 3.019982, 9.045166], [-3.526526, 4.650144, 8.072401], [1.409033, 7.068669, 8.047771], [-1.428062, 4.087769, 6.911498], [-0.657488, 1.738015, 6.870401], [1.415396, 7.035013, 5.74481], [0.733868, 4.678993, 5.747813]]}}, {"cell": "clean (10-13) twin boundary", "dft_version": "0.2.0", "k_mesh": [5, 4, 2], "energy_eV": -492624.10364061885, "stress_GPa": [[1.2645, -0.041, 0.0491], [-0.041, -0.2056, 0.6245], [0.0491, 0.6245, -1.3736]], "total_site_moment_bohr_magnetons": 182.85, "start_made_by": "relaxation in the learned potential PET-OMat", "start_angstrom": {"symbols": ["Co", "Co", "Co", "Co", "Co", "Co", "Co", "Co", "Co", "Co", "Co", "Co", "Co", "Co", "Co", "Co", "Co", "Co", "Co", "Co", "Co", "Co", "Co", "Co", "Co", "Co", "Co", "Co", "Co", "Co", "Co", "Co", "Co", "Co", "Co", "Co", "Co", "Co", "Co", "Co", "Co", "Co", "Co", "Co", "Co", "Co", "Co", "Co", "Co", "Co", "Co", "Co", "Co", "Co", "Co", "Co", "Co", "Co", "Co", "Co", "Co", "Co", "Co", "Co", "Co", "Co", "Co", "Co", "Co", "Co", "Co", "Co", "Co", "Co", "Co", "Co", "Co", "Co", "Co", "Co", "Co", "Co", "Co", "Co", "Co", "Co", "Co", "Co", "Co", "Co", "Co", "Co", "Co", "Co", "Co", "Co"], "cell": [[7.4136, -0.0, -0.0], [-1.2356, 7.573413, -0.0], [-1.215007, 3.408036, 18.323157]], "positions": [[-0.071308, 6.622977, 14.481164], [2.400143, 10.134631, 14.23582], [1.165683, 8.470798, 15.61734], [-0.070311, 4.372035, 15.399248], [2.402095, 10.296046, 16.721732], [1.16606, 6.199172, 16.549107], [-0.068477, 4.54036, 17.865821], [-0.068237, 8.03134, 17.679883], [2.383431, 2.960263, 0.669732], [2.383671, 6.451243, 0.483794], [1.149134, 4.792431, 1.800508], [-0.086902, 0.695556, 1.627882], [2.385504, 6.619567, 2.950367], [1.149511, 2.520805, 2.732275], [-0.084949, 0.856972, 4.113794], [2.386501, 4.368625, 3.86845], [3.635179, 8.303129, 13.210129], [1.162331, 4.779273, 13.293184], [-0.075213, 2.949952, 12.064503], [-0.074289, 6.498415, 12.054003], [1.15883, 4.775444, 10.830948], [1.159183, 8.288173, 10.879035], [2.392717, 6.615387, 9.615849], [1.15929, 2.550564, 9.904503], [1.155904, 8.441039, 8.445111], [-0.077523, 4.376215, 8.733765], [1.156011, 2.70343, 7.470579], [1.156364, 6.216159, 7.518666], [2.389483, 4.493188, 6.295611], [2.390407, 8.041651, 6.285111], [1.152863, 6.21233, 5.05643], [1.151215, 2.688474, 5.139485], [2.399892, 6.622977, 14.481164], [4.871343, 10.134631, 14.23582], [3.636883, 8.470798, 15.61734], [2.400889, 4.372035, 15.399248], [4.873295, 10.296046, 16.721732], [3.63726, 6.199172, 16.549107], [2.402723, 4.54036, 17.865821], [2.402963, 8.03134, 17.679883], [4.854631, 2.960263, 0.669732], [4.854871, 6.451243, 0.483794], [3.620334, 4.792431, 1.800508], [2.384298, 0.695556, 1.627882], [4.856704, 6.619567, 2.950367], [3.620711, 2.520805, 2.732275], [2.386251, 0.856972, 4.113794], [4.857701, 4.368625, 3.86845], [-1.307221, 8.303129, 13.210129], [3.633531, 4.779273, 13.293184], [2.395987, 2.949952, 12.064503], [2.396911, 6.498415, 12.054003], [3.63003, 4.775444, 10.830948], [3.630383, 8.288173, 10.879035], [4.863917, 6.615387, 9.615849], [3.63049, 2.550564, 9.904503], [3.627104, 8.441039, 8.445111], [2.393677, 4.376215, 8.733765], [3.627211, 2.70343, 7.470579], [3.627564, 6.216159, 7.518666], [4.860683, 4.493188, 6.295611], [4.861607, 8.041651, 6.285111], [3.624063, 6.21233, 5.05643], [3.622415, 2.688474, 5.139485], [4.871092, 6.622977, 14.481164], [-0.071057, 10.134631, 14.23582], [-1.305517, 8.470798, 15.61734], [4.872089, 4.372035, 15.399248], [-0.069105, 10.296046, 16.721732], [-1.30514, 6.199172, 16.549107], [4.873923, 4.54036, 17.865821], [4.874163, 8.03134, 17.679883], [-0.087769, 2.960263, 0.669732], [-0.087529, 6.451243, 0.483794], [6.091534, 4.792431, 1.800508], [4.855498, 0.695556, 1.627882], [-0.085696, 6.619567, 2.950367], [6.091911, 2.520805, 2.732275], [4.857451, 0.856972, 4.113794], [-0.084699, 4.368625, 3.86845], [1.163979, 8.303129, 13.210129], [6.104731, 4.779273, 13.293184], [4.867187, 2.949952, 12.064503], [4.868111, 6.498415, 12.054003], [6.10123, 4.775444, 10.830948], [-1.312017, 8.288173, 10.879035], [-0.078483, 6.615387, 9.615849], [6.10169, 2.550564, 9.904503], [-1.315296, 8.441039, 8.445111], [4.864877, 4.376215, 8.733765], [6.098411, 2.70343, 7.470579], [6.098764, 6.216159, 7.518666], [-0.081717, 4.493188, 6.295611], [-0.080793, 8.041651, 6.285111], [6.095263, 6.21233, 5.05643], [6.093615, 2.688474, 5.139485]]}, "relaxed_by_dft_angstrom": {"symbols": ["Co", "Co", "Co", "Co", "Co", "Co", "Co", "Co", "Co", "Co", "Co", "Co", "Co", "Co", "Co", "Co", "Co", "Co", "Co", "Co", "Co", "Co", "Co", "Co", "Co", "Co", "Co", "Co", "Co", "Co", "Co", "Co", "Co", "Co", "Co", "Co", "Co", "Co", "Co", "Co", "Co", "Co", "Co", "Co", "Co", "Co", "Co", "Co", "Co", "Co", "Co", "Co", "Co", "Co", "Co", "Co", "Co", "Co", "Co", "Co", "Co", "Co", "Co", "Co", "Co", "Co", "Co", "Co", "Co", "Co", "Co", "Co", "Co", "Co", "Co", "Co", "Co", "Co", "Co", "Co", "Co", "Co", "Co", "Co", "Co", "Co", "Co", "Co", "Co", "Co", "Co", "Co", "Co", "Co", "Co", "Co"], "cell": [[7.4136, 0.0, 0.0], [-1.2356, 7.573413, 0.0], [-1.215007, 3.408036, 18.323157]], "positions": [[-0.06932, 6.64885, 14.47396], [2.400984, 10.188951, 14.239893], [1.166637, 8.493924, 15.610114], [-0.069882, 4.396785, 15.414468], [2.402877, 10.306472, 16.720107], [1.166482, 6.215333, 16.553379], [-0.067511, 4.54457, 17.866509], [-0.068581, 8.035026, 17.674411], [2.383775, 2.956576, 0.675203], [2.382705, 6.447033, 0.483105], [1.148712, 4.776269, 1.796236], [-0.087683, 0.68513, 1.629508], [2.385076, 6.594818, 2.935146], [1.148557, 2.497679, 2.739501], [-0.08579, 0.802652, 4.109722], [2.384514, 4.342753, 3.875654], [3.637808, 8.35349, 13.205769], [1.164238, 4.825351, 13.292336], [-0.073833, 2.960245, 12.063854], [-0.073758, 6.544958, 12.053278], [1.159217, 4.806254, 10.841246], [1.15712, 8.32475, 10.874947], [2.392562, 6.612077, 9.636264], [1.158405, 2.586865, 9.895426], [1.156789, 8.404738, 8.454189], [-0.077368, 4.379525, 8.713351], [1.158074, 2.666853, 7.474667], [1.155977, 6.185349, 7.508368], [2.388952, 4.446644, 6.296336], [2.389027, 8.031358, 6.285761], [1.150956, 6.166251, 5.057279], [1.148586, 2.638112, 5.143846], [2.40188, 6.64885, 14.47396], [4.872184, 10.188951, 14.239893], [3.637837, 8.493924, 15.610114], [2.401318, 4.396785, 15.414468], [4.874077, 10.306472, 16.720107], [3.637682, 6.215333, 16.553379], [2.403689, 4.54457, 17.866509], [2.402619, 8.035026, 17.674411], [4.854975, 2.956576, 0.675203], [4.853905, 6.447033, 0.483105], [3.619912, 4.776269, 1.796236], [2.383517, 0.68513, 1.629508], [4.856276, 6.594818, 2.935146], [3.619757, 2.497679, 2.739501], [2.38541, 0.802652, 4.109722], [4.855714, 4.342753, 3.875654], [-1.304592, 8.35349, 13.205769], [3.635438, 4.825351, 13.292336], [2.397367, 2.960245, 12.063854], [2.397442, 6.544958, 12.053278], [3.630417, 4.806254, 10.841246], [3.62832, 8.32475, 10.874947], [4.863762, 6.612077, 9.636264], [3.629605, 2.586865, 9.895426], [3.627989, 8.404738, 8.454189], [2.393832, 4.379525, 8.713351], [3.629274, 2.666853, 7.474667], [3.627177, 6.185349, 7.508368], [4.860152, 4.446644, 6.296336], [4.860227, 8.031358, 6.285761], [3.622156, 6.166251, 5.057279], [3.619786, 2.638112, 5.143846], [4.87308, 6.64885, 14.47396], [-0.070216, 10.188951, 14.239893], [-1.304563, 8.493924, 15.610114], [4.872518, 4.396785, 15.414468], [-0.068323, 10.306472, 16.720107], [-1.304718, 6.215333, 16.553379], [4.874889, 4.54457, 17.866509], [4.873819, 8.035026, 17.674411], [-0.087425, 2.956576, 0.675203], [-0.088495, 6.447033, 0.483105], [6.091112, 4.776269, 1.796236], [4.854717, 0.68513, 1.629508], [-0.086124, 6.594818, 2.935146], [6.090957, 2.497679, 2.739501], [4.85661, 0.802652, 4.109722], [-0.086686, 4.342753, 3.875654], [1.166608, 8.35349, 13.205769], [6.106638, 4.825351, 13.292336], [4.868567, 2.960245, 12.063854], [4.868642, 6.544958, 12.053278], [6.101617, 4.806254, 10.841246], [-1.31408, 8.32475, 10.874947], [-0.078638, 6.612077, 9.636264], [6.100805, 2.586865, 9.895426], [-1.314411, 8.404738, 8.454189], [4.865032, 4.379525, 8.713351], [6.100474, 2.666853, 7.474667], [6.098377, 6.185349, 7.508368], [-0.082248, 4.446644, 6.296336], [-0.082173, 8.031358, 6.285761], [6.093356, 6.166251, 5.057279], [6.090986, 2.638112, 5.143846]]}}, {"cell": "(10-13) twin boundary with one Ge", "site": "in place of one Co, 0.0 Å from site 4, with like sites only 2.47 Å apart, 12 neighbours at 2.52–2.58 Å and the next at 3.53", "energy_from_the_grain_eV": -0.168, "dft_version": "0.2.0", "k_mesh": [5, 4, 2], "energy_eV": -491795.62643332913, "stress_GPa": [[0.3962, -0.0182, 0.0396], [-0.0182, -0.5819, 0.6628], [0.0396, 0.6628, -2.3389]], "total_site_moment_bohr_magnetons": 180.2, "start_made_by": "relaxation in the learned potential PET-OMat", "start_angstrom": {"symbols": ["Co", "Co", "Co", "Co", "Co", "Co", "Co", "Co", "Co", "Co", "Co", "Co", "Co", "Co", "Co", "Co", "Co", "Co", "Co", "Co", "Co", "Co", "Co", "Co", "Co", "Co", "Co", "Co", "Co", "Ge", "Co", "Co", "Co", "Co", "Co", "Co", "Co", "Co", "Co", "Co", "Co", "Co", "Co", "Co", "Co", "Co", "Co", "Co", "Co", "Co", "Co", "Co", "Co", "Co", "Co", "Co", "Co", "Co", "Co", "Co", "Co", "Co", "Co", "Co", "Co", "Co", "Co", "Co", "Co", "Co", "Co", "Co", "Co", "Co", "Co", "Co", "Co", "Co", "Co", "Co", "Co", "Co", "Co", "Co", "Co", "Co", "Co", "Co", "Co", "Co", "Co", "Co", "Co", "Co", "Co", "Co"], "cell": [[7.4136, 0.0, 0.0], [-1.2356, 7.573413, 0.0], [-1.215007, 3.408036, 18.323157]], "positions": [[-0.065126, 6.653213, 14.480627], [2.404507, 10.192973, 14.246989], [1.168962, 8.498522, 15.616303], [-0.067184, 4.400899, 15.42005], [2.404869, 10.311076, 16.723993], [1.169446, 6.219331, 16.55735], [-0.065873, 4.548295, 17.869238], [-0.066535, 8.03897, 17.677417], [2.384011, 2.961406, 0.675796], [2.383679, 6.451523, 0.48482], [1.149013, 4.780836, 1.796813], [-0.086714, 0.689273, 1.629858], [2.385269, 6.59276, 2.931851], [1.146327, 2.501804, 2.740035], [-0.085885, 0.801234, 4.110424], [2.38442, 4.339232, 3.87656], [3.644375, 8.357972, 13.215374], [1.166573, 4.829404, 13.300083], [-0.072705, 2.964171, 12.071921], [-0.072925, 6.547836, 12.062565], [1.160174, 4.810465, 10.850732], [1.153026, 8.32841, 10.886709], [2.391377, 6.61073, 9.649225], [1.15499, 2.589638, 9.902411], [1.147202, 8.425438, 8.495478], [-0.075554, 4.390992, 8.719599], [1.149289, 2.676228, 7.482007], [1.140975, 6.166675, 7.535209], [2.384767, 4.449569, 6.30113], [2.389144, 8.023578, 6.289343], [1.135641, 6.145295, 5.038262], [1.135905, 2.646738, 5.144937], [2.406196, 6.653333, 14.480662], [4.875735, 10.193007, 14.246173], [3.640315, 8.498234, 15.615855], [2.404034, 4.400984, 15.419694], [4.8761, 10.310508, 16.7236], [3.641055, 6.219052, 16.557188], [2.40566, 4.549661, 17.868508], [2.404847, 8.038889, 17.677406], [4.856935, 2.961219, 0.675065], [4.85603, 6.450603, 0.483771], [3.620253, 4.781831, 1.795557], [2.383938, 0.688421, 1.629759], [4.859205, 6.597731, 2.931316], [3.622083, 2.504474, 2.733393], [2.37458, 0.820468, 4.076914], [4.853469, 4.349937, 3.881811], [-1.297965, 8.357831, 13.213148], [3.637932, 4.829363, 13.300176], [2.39784, 2.965137, 12.072474], [2.398132, 6.549201, 12.062146], [3.631161, 4.813096, 10.851695], [3.624182, 8.327046, 10.886104], [4.865397, 6.61633, 9.649295], [3.630124, 2.593636, 9.912036], [3.639127, 8.424122, 8.494524], [2.394608, 4.377199, 8.722557], [3.630962, 2.692645, 7.498192], [3.641956, 6.164527, 7.534388], [4.865817, 4.447027, 6.300863], [4.900109, 8.036735, 6.289974], [3.636771, 6.143908, 5.04023], [3.617545, 2.663651, 5.130798], [4.87761, 6.653593, 14.480673], [-0.066818, 10.193261, 14.246583], [-1.302027, 8.498488, 15.61543], [4.875547, 4.401124, 15.419353], [-0.066207, 10.310962, 16.724242], [-1.30145, 6.219351, 16.557259], [4.877246, 4.548438, 17.868699], [4.876099, 8.038629, 17.677116], [-0.086418, 2.960956, 0.6759], [-0.088007, 6.449796, 0.484039], [6.090668, 4.777853, 1.798592], [4.85646, 0.687815, 1.629946], [-0.089222, 6.599059, 2.930439], [6.093051, 2.497126, 2.738506], [4.866933, 0.819212, 4.0785], [-0.086257, 4.353722, 3.878307], [1.172652, 8.357652, 13.216439], [6.109436, 4.828923, 13.299723], [4.870502, 2.964948, 12.072658], [4.870842, 6.548154, 12.062922], [6.101768, 4.808494, 10.848053], [-1.318323, 8.328828, 10.884469], [-0.082483, 6.617317, 9.65033], [6.101207, 2.585546, 9.903468], [-1.313355, 8.404231, 8.462437], [4.864082, 4.387814, 8.717026], [6.110567, 2.676794, 7.484689], [6.097513, 6.186749, 7.516601], [-0.085794, 4.452126, 6.300727], [-0.121318, 8.035512, 6.288191], [6.091964, 6.16688, 5.05863], [6.098704, 2.64733, 5.141948]]}, "relaxed_by_dft_angstrom": {"symbols": ["Co", "Co", "Co", "Co", "Co", "Co", "Co", "Co", "Co", "Co", "Co", "Co", "Co", "Co", "Co", "Co", "Co", "Co", "Co", "Co", "Co", "Co", "Co", "Co", "Co", "Co", "Co", "Co", "Co", "Ge", "Co", "Co", "Co", "Co", "Co", "Co", "Co", "Co", "Co", "Co", "Co", "Co", "Co", "Co", "Co", "Co", "Co", "Co", "Co", "Co", "Co", "Co", "Co", "Co", "Co", "Co", "Co", "Co", "Co", "Co", "Co", "Co", "Co", "Co", "Co", "Co", "Co", "Co", "Co", "Co", "Co", "Co", "Co", "Co", "Co", "Co", "Co", "Co", "Co", "Co", "Co", "Co", "Co", "Co", "Co", "Co", "Co", "Co", "Co", "Co", "Co", "Co", "Co", "Co", "Co", "Co"], "cell": [[7.4136, 0.0, 0.0], [-1.2356, 7.573413, 0.0], [-1.215007, 3.408036, 18.323157]], "positions": [[-0.065766, 6.646484, 14.47819], [2.40483, 10.1852, 14.256616], [1.168095, 8.498375, 15.607976], [-0.068017, 4.396814, 15.426212], [2.405493, 10.310622, 16.715942], [1.168833, 6.213092, 16.562771], [-0.064703, 4.548679, 17.861321], [-0.067309, 8.035064, 17.681323], [2.383543, 2.966549, 0.660575], [2.383225, 6.447997, 0.482956], [1.150096, 4.782115, 1.786739], [-0.087729, 0.684789, 1.632991], [2.385852, 6.600675, 2.90712], [1.150504, 2.49717, 2.74378], [-0.085482, 0.818358, 4.0813], [2.390461, 4.335624, 3.884385], [3.644342, 8.346215, 13.223545], [1.166402, 4.81613, 13.292494], [-0.072499, 2.949362, 12.069393], [-0.072806, 6.535928, 12.064005], [1.158784, 4.797396, 10.859435], [1.153385, 8.315896, 10.886102], [2.391367, 6.616844, 9.66458], [1.156918, 2.58159, 9.89542], [1.145903, 8.439591, 8.506944], [-0.077214, 4.393616, 8.724542], [1.144187, 2.695884, 7.483608], [1.135756, 6.179452, 7.524334], [2.382433, 4.461204, 6.298192], [2.387296, 7.99493, 6.29728], [1.132572, 6.157227, 5.046243], [1.131773, 2.667173, 5.138214], [2.405824, 6.646689, 14.481173], [4.877042, 10.186797, 14.253366], [3.640767, 8.499128, 15.607804], [2.403737, 4.395244, 15.426983], [4.876486, 10.31068, 16.717736], [3.64006, 6.21321, 16.563245], [2.406155, 4.552117, 17.858647], [2.405104, 8.030683, 17.684636], [4.857616, 2.964612, 0.66206], [4.856485, 6.447111, 0.48722], [3.622068, 4.785029, 1.781487], [2.38422, 0.681783, 1.640015], [4.861167, 6.594702, 2.923326], [3.620932, 2.508014, 2.728064], [2.377884, 0.83324, 4.073475], [4.851905, 4.342177, 3.885137], [-1.297883, 8.345711, 13.224457], [3.639128, 4.815187, 13.292215], [2.39564, 2.952538, 12.079396], [2.397524, 6.535427, 12.072636], [3.631021, 4.803589, 10.864801], [3.624516, 8.31389, 10.886371], [4.865439, 6.608149, 9.650673], [3.626802, 2.600249, 9.924087], [3.639596, 8.435682, 8.508148], [2.397594, 4.378405, 8.713294], [3.629907, 2.694631, 7.50177], [3.647041, 6.179796, 7.519544], [4.870711, 4.463658, 6.298256], [4.903759, 8.058428, 6.291342], [3.641136, 6.157626, 5.05142], [3.62145, 2.669669, 5.129278], [4.877289, 6.645896, 14.479552], [-0.067621, 10.186252, 14.253411], [-1.302431, 8.496552, 15.610027], [4.875534, 4.395843, 15.427487], [-0.066398, 10.311314, 16.71521], [-1.301869, 6.212243, 16.566616], [4.876071, 4.550033, 17.859292], [4.876972, 8.035128, 17.680775], [-0.085661, 2.963002, 0.668014], [-0.086294, 6.446213, 0.48857], [6.091564, 4.784686, 1.784623], [4.857859, 0.678916, 1.641745], [-0.08981, 6.601731, 2.919398], [6.091163, 2.496508, 2.743581], [4.864264, 0.830162, 4.071509], [-0.08582, 4.356385, 3.871444], [1.173265, 8.347248, 13.22253], [6.110865, 4.816225, 13.291685], [4.87329, 2.949509, 12.079693], [4.87085, 6.537932, 12.067478], [6.100204, 4.80118, 10.859038], [-1.321082, 8.318917, 10.887221], [-0.084391, 6.616121, 9.653703], [6.095915, 2.580859, 9.895893], [-1.313723, 8.422109, 8.486426], [4.860251, 4.382881, 8.712339], [6.115517, 2.691592, 7.482496], [6.096152, 6.20821, 7.508656], [-0.089624, 4.473118, 6.298621], [-0.12902, 8.059409, 6.291588], [6.091726, 6.190758, 5.066936], [6.108372, 2.664146, 5.138131]]}}, {"cell": "(10-13) twin boundary with one Ge", "site": "in place of one Co, 0.0 Å from site 1, with like sites only 2.33 Å apart, 11 neighbours at 2.38–2.54 Å and the next at 3.40", "energy_from_the_grain_eV": -0.104, "dft_version": "0.2.0", "k_mesh": [5, 4, 2], "energy_eV": -491795.57057905575, "stress_GPa": [[0.7485, -0.0193, 0.0317], [-0.0193, -0.771, 0.5501], [0.0317, 0.5501, -1.7247]], "total_site_moment_bohr_magnetons": 179.82, "start_made_by": "relaxation in the learned potential PET-OMat", "start_angstrom": {"symbols": ["Co", "Co", "Co", "Co", "Co", "Co", "Co", "Co", "Co", "Co", "Co", "Co", "Co", "Co", "Co", "Co", "Co", "Co", "Co", "Co", "Co", "Co", "Co", "Co", "Co", "Co", "Co", "Co", "Co", "Co", "Co", "Co", "Co", "Co", "Co", "Co", "Co", "Co", "Co", "Co", "Co", "Co", "Co", "Co", "Co", "Co", "Co", "Co", "Co", "Co", "Co", "Co", "Co", "Co", "Co", "Co", "Co", "Co", "Co", "Co", "Co", "Co", "Co", "Co", "Co", "Co", "Co", "Co", "Co", "Co", "Co", "Co", "Co", "Co", "Co", "Co", "Co", "Co", "Co", "Co", "Co", "Co", "Co", "Co", "Co", "Co", "Co", "Co", "Co", "Co", "Ge", "Co", "Co", "Co", "Co", "Co"], "cell": [[7.4136, 0.0, 0.0], [-1.2356, 7.573413, 0.0], [-1.215007, 3.408036, 18.323157]], "positions": [[-0.065004, 6.655185, 14.481002], [2.403949, 10.194246, 14.247693], [1.168867, 8.499523, 15.616139], [-0.06737, 4.402003, 15.421336], [2.40489, 10.311541, 16.724908], [1.169528, 6.219939, 16.558407], [-0.06572, 4.548844, 17.870913], [-0.066209, 8.03879, 17.677801], [2.384669, 2.959901, 0.67869], [2.383672, 6.450888, 0.485805], [1.149619, 4.779817, 1.796458], [-0.086211, 0.688243, 1.631112], [2.385417, 6.595808, 2.936368], [1.149153, 2.50035, 2.742107], [-0.085078, 0.802953, 4.111648], [2.382956, 4.343416, 3.876669], [3.644289, 8.359634, 13.213858], [1.166688, 4.832101, 13.302038], [-0.072731, 2.968238, 12.072246], [-0.071056, 6.550588, 12.061739], [1.161362, 4.81004, 10.853907], [1.153628, 8.330863, 10.884873], [2.395062, 6.620259, 9.641821], [1.162004, 2.590821, 9.90634], [1.158853, 8.399644, 8.464245], [-0.062946, 4.404787, 8.741201], [1.209409, 2.669221, 7.479772], [1.156658, 6.189596, 7.512921], [2.388217, 4.454604, 6.29782], [2.381129, 8.02767, 6.285714], [1.149751, 6.164487, 5.062452], [1.151597, 2.637335, 5.142662], [2.406022, 6.655723, 14.480599], [4.875427, 10.194637, 14.24733], [3.640006, 8.499686, 15.615945], [2.404117, 4.402498, 15.420912], [4.87579, 10.3114, 16.725556], [3.640618, 6.219879, 16.558531], [2.405587, 4.548893, 17.870593], [2.404463, 8.03917, 17.67794], [4.855102, 2.961176, 0.677898], [4.8548, 6.451183, 0.486172], [3.618877, 4.779291, 1.796705], [2.384834, 0.687649, 1.631937], [4.856187, 6.598821, 2.935815], [3.620262, 2.500265, 2.742141], [2.384561, 0.802619, 4.108387], [4.853561, 4.34862, 3.8713], [-1.298276, 8.35898, 13.215417], [3.637907, 4.831901, 13.3013], [2.398703, 2.969116, 12.070253], [2.397701, 6.550339, 12.060815], [3.629699, 4.815567, 10.850139], [3.623657, 8.329617, 10.885573], [4.860884, 6.619007, 9.642747], [3.62401, 2.592551, 9.906818], [3.605595, 8.387868, 8.469706], [2.394194, 4.39476, 8.725187], [3.583115, 2.671908, 7.479783], [3.626002, 6.186451, 7.514173], [4.841388, 4.462812, 6.280995], [4.860077, 7.997867, 6.26525], [3.621559, 6.165403, 5.063104], [3.611688, 2.637656, 5.142188], [4.877086, 6.655417, 14.481489], [-0.066337, 10.194541, 14.247496], [-1.302181, 8.499872, 15.616529], [4.875275, 4.402381, 15.420695], [-0.066383, 10.311445, 16.725152], [-1.30154, 6.219903, 16.558402], [4.87669, 4.549431, 17.870822], [4.875617, 8.038767, 17.677673], [-0.085949, 2.961338, 0.67778], [-0.087284, 6.450542, 0.486048], [6.090866, 4.780046, 1.795165], [4.855002, 0.687906, 1.63175], [-0.086149, 6.597677, 2.935941], [6.091406, 2.49598, 2.742477], [4.854941, 0.803141, 4.111051], [-0.086242, 4.346846, 3.87038], [1.172477, 8.359452, 13.213219], [6.109206, 4.831645, 13.301727], [4.86927, 2.968974, 12.072201], [4.869733, 6.551594, 12.063047], [6.102424, 4.816286, 10.849977], [-1.317576, 8.328524, 10.886968], [-0.081594, 6.619403, 9.640761], [6.100389, 2.594751, 9.946466], [-1.289313, 8.384239, 8.470816], [4.853992, 4.405091, 8.740838], [6.104076, 2.647918, 7.476614], [6.097695, 6.184292, 7.510749], [-0.063442, 4.461597, 6.280542], [-0.07735, 8.026153, 6.287116], [6.09385, 6.165403, 5.05824], [6.088927, 2.655772, 5.100265]]}, "relaxed_by_dft_angstrom": {"symbols": ["Co", "Co", "Co", "Co", "Co", "Co", "Co", "Co", "Co", "Co", "Co", "Co", "Co", "Co", "Co", "Co", "Co", "Co", "Co", "Co", "Co", "Co", "Co", "Co", "Co", "Co", "Co", "Co", "Co", "Co", "Co", "Co", "Co", "Co", "Co", "Co", "Co", "Co", "Co", "Co", "Co", "Co", "Co", "Co", "Co", "Co", "Co", "Co", "Co", "Co", "Co", "Co", "Co", "Co", "Co", "Co", "Co", "Co", "Co", "Co", "Co", "Co", "Co", "Co", "Co", "Co", "Co", "Co", "Co", "Co", "Co", "Co", "Co", "Co", "Co", "Co", "Co", "Co", "Co", "Co", "Co", "Co", "Co", "Co", "Co", "Co", "Co", "Co", "Co", "Co", "Ge", "Co", "Co", "Co", "Co", "Co"], "cell": [[7.4136, 0.0, 0.0], [-1.2356, 7.573413, 0.0], [-1.215007, 3.408036, 18.323157]], "positions": [[-0.065106, 6.650452, 14.479309], [2.404759, 10.191007, 14.246917], [1.168329, 8.497062, 15.614044], [-0.066932, 4.398827, 15.424203], [2.405079, 10.310393, 16.721468], [1.168792, 6.218564, 16.559148], [-0.065636, 4.548406, 17.868537], [-0.066217, 8.036472, 17.680063], [2.38471, 2.959406, 0.676789], [2.384201, 6.451613, 0.486833], [1.151337, 4.782969, 1.78951], [-0.085577, 0.689081, 1.632686], [2.387024, 6.600364, 2.93142], [1.149932, 2.503494, 2.742343], [-0.083469, 0.816312, 4.105279], [2.384186, 4.351832, 3.873928], [3.643179, 8.351479, 13.215907], [1.168258, 4.823744, 13.30026], [-0.073799, 2.960875, 12.064101], [-0.06998, 6.546785, 12.059916], [1.163503, 4.798216, 10.852196], [1.150059, 8.323238, 10.880958], [2.393027, 6.618803, 9.639391], [1.161067, 2.584291, 9.906482], [1.15954, 8.39758, 8.464054], [-0.07035, 4.409589, 8.753655], [1.20905, 2.671067, 7.475373], [1.157652, 6.200451, 7.510199], [2.389184, 4.471801, 6.290865], [2.377658, 8.035362, 6.285162], [1.14903, 6.168872, 5.060665], [1.160613, 2.647829, 5.142362], [2.405832, 6.649716, 14.478856], [4.875631, 10.191083, 14.24691], [3.639733, 8.49641, 15.615042], [2.403927, 4.399292, 15.423851], [4.875567, 10.311233, 16.721154], [3.640172, 6.217771, 16.559441], [2.404938, 4.549565, 17.868149], [2.404453, 8.037365, 17.679038], [4.85533, 2.964271, 0.673518], [4.854992, 6.449543, 0.491546], [3.618938, 4.783302, 1.789687], [2.384457, 0.689417, 1.633913], [4.85673, 6.601855, 2.937632], [3.620537, 2.503677, 2.741276], [2.384579, 0.805826, 4.108042], [4.855181, 4.351151, 3.874291], [-1.295887, 8.351173, 13.218632], [3.636781, 4.824582, 13.298976], [2.398923, 2.962019, 12.072463], [2.397419, 6.545802, 12.059727], [3.625789, 4.805796, 10.848153], [3.623633, 8.319956, 10.885191], [4.859875, 6.59747, 9.635967], [3.622139, 2.584908, 9.907813], [3.605257, 8.391158, 8.471466], [2.393219, 4.395724, 8.721372], [3.58495, 2.674593, 7.475955], [3.626445, 6.199961, 7.516402], [4.838261, 4.466063, 6.286174], [4.860499, 7.995582, 6.270761], [3.623194, 6.179686, 5.06661], [3.604419, 2.64868, 5.140552], [4.876755, 6.651189, 14.481476], [-0.066836, 10.190579, 14.24747], [-1.302737, 8.496429, 15.61658], [4.874178, 4.399097, 15.424436], [-0.066294, 10.310902, 16.721735], [-1.301825, 6.218143, 16.559994], [4.876798, 4.548569, 17.869294], [4.875743, 8.038116, 17.67819], [-0.086033, 2.963297, 0.674365], [-0.087363, 6.448647, 0.489668], [6.091257, 4.782274, 1.794826], [4.854447, 0.690931, 1.630352], [-0.086802, 6.600148, 2.934326], [6.091468, 2.492818, 2.747426], [4.853913, 0.815368, 4.104399], [-0.087038, 4.347727, 3.873228], [1.17384, 8.352536, 13.213412], [6.110132, 4.826939, 13.303649], [4.86999, 2.961858, 12.063018], [4.867944, 6.546547, 12.065584], [6.100903, 4.811923, 10.864538], [-1.318594, 8.324613, 10.893328], [-0.078113, 6.605095, 9.627072], [6.099499, 2.593409, 9.956038], [-1.287488, 8.389878, 8.478234], [4.858764, 4.405046, 8.751827], [6.104622, 2.651211, 7.479841], [6.096723, 6.205588, 7.515296], [-0.061995, 4.46589, 6.286479], [-0.071803, 8.03288, 6.287462], [6.092573, 6.173988, 5.064397], [6.089098, 2.668473, 5.099744]]}}, {"cell": "(10-13) twin boundary with one Ge", "site": "in place of one Co, 0.0 Å from site 2, with like sites only 2.47 Å apart, 12 neighbours at 2.45–2.63 Å and the next at 3.45", "energy_from_the_grain_eV": -0.01, "dft_version": "0.2.0", "k_mesh": [5, 4, 2], "energy_eV": -491795.4749073066, "stress_GPa": [[0.7255, -0.0281, 0.0449], [-0.0281, -0.759, 0.607], [0.0449, 0.607, -1.958]], "total_site_moment_bohr_magnetons": 179.94, "start_made_by": "relaxation in the learned potential PET-OMat", "start_angstrom": {"symbols": ["Co", "Co", "Co", "Co", "Co", "Co", "Co", "Co", "Co", "Co", "Co", "Co", "Co", "Co", "Co", "Co", "Co", "Co", "Co", "Co", "Co", "Co", "Co", "Co", "Co", "Co", "Co", "Co", "Co", "Co", "Co", "Co", "Co", "Co", "Co", "Co", "Co", "Co", "Co", "Co", "Co", "Co", "Co", "Co", "Co", "Co", "Co", "Co", "Co", "Co", "Co", "Co", "Co", "Co", "Co", "Co", "Ge", "Co", "Co", "Co", "Co", "Co", "Co", "Co", "Co", "Co", "Co", "Co", "Co", "Co", "Co", "Co", "Co", "Co", "Co", "Co", "Co", "Co", "Co", "Co", "Co", "Co", "Co", "Co", "Co", "Co", "Co", "Co", "Co", "Co", "Co", "Co", "Co", "Co", "Co", "Co"], "cell": [[7.4136, 0.0, 0.0], [-1.2356, 7.573413, 0.0], [-1.215007, 3.408036, 18.323157]], "positions": [[-0.065432, 6.658278, 14.481644], [2.403213, 10.196627, 14.250874], [1.168982, 8.500907, 15.617619], [-0.067181, 4.404129, 15.421573], [2.404314, 10.312603, 16.72662], [1.168761, 6.220864, 16.559267], [-0.065856, 4.548496, 17.870857], [-0.066832, 8.038798, 17.67897], [2.384344, 2.959092, 0.678823], [2.383394, 6.449129, 0.486527], [1.148715, 4.776836, 1.798783], [-0.086681, 0.686098, 1.630351], [2.384981, 6.593995, 2.935525], [1.149248, 2.498624, 2.740496], [-0.085299, 0.797579, 4.108308], [2.382533, 4.340514, 3.87792], [3.642762, 8.363863, 13.213708], [1.166286, 4.833584, 13.300423], [-0.073023, 2.969079, 12.075604], [-0.071672, 6.553811, 12.062721], [1.164002, 4.820522, 10.845923], [1.146268, 8.331805, 10.885832], [2.377931, 6.605007, 9.655551], [1.158438, 2.599366, 9.904182], [1.116644, 8.405561, 8.455059], [-0.073467, 4.386912, 8.719784], [1.160231, 2.675909, 7.475977], [1.15045, 6.181061, 7.508417], [2.392902, 4.438537, 6.300774], [2.36443, 8.022043, 6.238897], [1.150261, 6.162612, 5.052662], [1.144646, 2.631965, 5.145563], [2.405151, 6.658771, 14.483723], [4.875596, 10.196836, 14.250555], [3.639709, 8.50052, 15.622419], [2.402913, 4.40425, 15.421892], [4.875845, 10.312243, 16.726527], [3.640099, 6.220906, 16.559693], [2.40501, 4.548767, 17.870945], [2.403734, 8.038642, 17.68014], [4.855548, 2.959543, 0.679194], [4.854987, 6.448827, 0.486471], [3.619521, 4.777313, 1.799808], [2.384233, 0.685936, 1.630363], [4.856279, 6.594245, 2.935329], [3.619622, 2.497287, 2.740006], [2.383392, 0.798596, 4.107923], [4.855395, 4.34115, 3.874836], [-1.299381, 8.363032, 13.213394], [3.637147, 4.835997, 13.30508], [2.398429, 2.973891, 12.072879], [2.398398, 6.553572, 12.066494], [3.630423, 4.819121, 10.852357], [3.627282, 8.343555, 10.920329], [4.878805, 6.602427, 9.656177], [3.619784, 2.616671, 9.934854], [3.628625, 8.399598, 8.44721], [2.392414, 4.386028, 8.721631], [3.609056, 2.693379, 7.476418], [3.6282, 6.149093, 7.490712], [4.860438, 4.440973, 6.296018], [4.88292, 8.022165, 6.240046], [3.62122, 6.162208, 5.05575], [3.617826, 2.635906, 5.142767], [4.876543, 6.659101, 14.484509], [-0.06711, 10.196111, 14.249704], [-1.302826, 8.501095, 15.617375], [4.875184, 4.4044, 15.422334], [-0.066796, 10.311896, 16.726324], [-1.301654, 6.220738, 16.559264], [4.876614, 4.548777, 17.871091], [4.876109, 8.038366, 17.679934], [-0.08645, 2.959101, 0.678804], [-0.087519, 6.449233, 0.486637], [6.091408, 4.776754, 1.799081], [4.855647, 0.685701, 1.629682], [-0.08629, 6.592539, 2.935457], [6.091844, 2.49752, 2.740256], [4.856059, 0.801735, 4.102871], [-0.08659, 4.338472, 3.876699], [1.171882, 8.363712, 13.213456], [6.110166, 4.835708, 13.302593], [4.870195, 2.978372, 12.085953], [4.86976, 6.553935, 12.068372], [6.099431, 4.824029, 10.847016], [-1.30819, 8.330952, 10.885014], [-0.077659, 6.612908, 9.64341], [6.112423, 2.617291, 9.935662], [-1.272876, 8.405318, 8.455728], [4.866621, 4.384502, 8.717155], [6.125703, 2.692046, 7.475906], [6.104109, 6.181054, 7.510833], [-0.087262, 4.43962, 6.300743], [-0.082671, 8.02993, 6.282293], [6.093515, 6.159671, 5.056135], [6.088519, 2.634733, 5.142811]]}, "relaxed_by_dft_angstrom": {"symbols": ["Co", "Co", "Co", "Co", "Co", "Co", "Co", "Co", "Co", "Co", "Co", "Co", "Co", "Co", "Co", "Co", "Co", "Co", "Co", "Co", "Co", "Co", "Co", "Co", "Co", "Co", "Co", "Co", "Co", "Co", "Co", "Co", "Co", "Co", "Co", "Co", "Co", "Co", "Co", "Co", "Co", "Co", "Co", "Co", "Co", "Co", "Co", "Co", "Co", "Co", "Co", "Co", "Co", "Co", "Co", "Co", "Ge", "Co", "Co", "Co", "Co", "Co", "Co", "Co", "Co", "Co", "Co", "Co", "Co", "Co", "Co", "Co", "Co", "Co", "Co", "Co", "Co", "Co", "Co", "Co", "Co", "Co", "Co", "Co", "Co", "Co", "Co", "Co", "Co", "Co", "Co", "Co", "Co", "Co", "Co", "Co"], "cell": [[7.4136, 0.0, 0.0], [-1.2356, 7.573413, 0.0], [-1.215007, 3.408036, 18.323157]], "positions": [[-0.065673, 6.65027, 14.483289], [2.403963, 10.188443, 14.249028], [1.168435, 8.493261, 15.61823], [-0.067399, 4.398852, 15.422637], [2.404352, 10.310174, 16.724549], [1.167882, 6.218933, 16.559352], [-0.06598, 4.547891, 17.868727], [-0.066941, 8.038171, 17.67981], [2.384694, 2.959978, 0.677533], [2.383468, 6.45138, 0.486157], [1.149067, 4.781221, 1.799826], [-0.085421, 0.691471, 1.631361], [2.384412, 6.604096, 2.9308], [1.149581, 2.509906, 2.736826], [-0.086417, 0.809716, 4.105599], [2.381729, 4.353517, 3.873881], [3.642753, 8.348153, 13.2241], [1.166564, 4.821296, 13.299999], [-0.069244, 2.956139, 12.071334], [-0.072229, 6.545619, 12.063083], [1.160225, 4.809643, 10.851695], [1.14678, 8.318581, 10.88117], [2.37863, 6.599938, 9.660384], [1.157146, 2.591922, 9.900237], [1.114443, 8.408115, 8.455792], [-0.075535, 4.385402, 8.718612], [1.161855, 2.69207, 7.469679], [1.150258, 6.185689, 7.505429], [2.392361, 4.453313, 6.299364], [2.361806, 8.036489, 6.247703], [1.151358, 6.178207, 5.055425], [1.145144, 2.645538, 5.135873], [2.402471, 6.648442, 14.486099], [4.874224, 10.189615, 14.248859], [3.63929, 8.49215, 15.625523], [2.402024, 4.397298, 15.425063], [4.8762, 10.309486, 16.724905], [3.639337, 6.217022, 16.561614], [2.404494, 4.547344, 17.870353], [2.403476, 8.039431, 17.679999], [4.85552, 2.960711, 0.678936], [4.85525, 6.451311, 0.486485], [3.619967, 4.782045, 1.799436], [2.383306, 0.691479, 1.631244], [4.857212, 6.604182, 2.929819], [3.620405, 2.505351, 2.740046], [2.385743, 0.811361, 4.104882], [4.857483, 4.357549, 3.872434], [-1.301455, 8.350823, 13.216462], [3.63617, 4.821564, 13.308992], [2.393149, 2.959914, 12.068867], [2.40003, 6.538481, 12.069469], [3.629503, 4.793305, 10.861543], [3.626836, 8.330482, 10.932342], [4.879028, 6.600024, 9.661757], [3.625326, 2.601349, 9.934224], [3.62996, 8.40502, 8.450898], [2.39426, 4.388022, 8.724693], [3.607065, 2.69302, 7.473354], [3.627972, 6.156326, 7.476621], [4.860247, 4.455835, 6.298962], [4.88536, 8.033695, 6.248867], [3.621613, 6.172625, 5.047871], [3.622262, 2.653929, 5.132739], [4.877978, 6.648742, 14.488065], [-0.067347, 10.186479, 14.247109], [-1.303243, 8.492424, 15.618684], [4.874663, 4.398794, 15.424443], [-0.067262, 10.308495, 16.723715], [-1.301901, 6.218853, 16.560015], [4.876771, 4.548243, 17.869912], [4.875997, 8.039496, 17.679575], [-0.086775, 2.960392, 0.677864], [-0.087534, 6.451522, 0.486413], [6.092087, 4.780703, 1.798829], [4.855152, 0.691805, 1.626438], [-0.085438, 6.600009, 2.933574], [6.092016, 2.503542, 2.740305], [4.85575, 0.809621, 4.106737], [-0.085872, 4.351716, 3.871242], [1.173383, 8.351108, 13.215734], [6.111194, 4.826003, 13.303204], [4.871617, 2.970712, 12.105148], [4.867776, 6.540266, 12.072599], [6.102495, 4.808909, 10.848749], [-1.308843, 8.317575, 10.880839], [-0.078638, 6.600385, 9.645029], [6.104587, 2.607993, 9.936366], [-1.268834, 8.408948, 8.456948], [4.864881, 4.393624, 8.723786], [6.127433, 2.694728, 7.472146], [6.104521, 6.189373, 7.506935], [-0.083653, 4.449966, 6.292691], [-0.082976, 8.051325, 6.283521], [6.091968, 6.175496, 5.059475], [6.087003, 2.651138, 5.133344]]}}, {"cell": "clean Σ7(0001) twist boundary", "dft_version": "0.2.0", "k_mesh": [5, 5, 2], "energy_eV": -431046.17620130535, "stress_GPa": [[-1.3442, -0.006, 0.0108], [-0.006, -1.329, -0.0313], [0.0108, -0.0313, -3.2466]], "total_site_moment_bohr_magnetons": 160.09, "start_made_by": "relaxation in the learned potential PET-OMat", "start_angstrom": {"symbols": ["Co", "Co", "Co", "Co", "Co", "Co", "Co", "Co", "Co", "Co", "Co", "Co", "Co", "Co", "Co", "Co", "Co", "Co", "Co", "Co", "Co", "Co", "Co", "Co", "Co", "Co", "Co", "Co", "Co", "Co", "Co", "Co", "Co", "Co", "Co", "Co", "Co", "Co", "Co", "Co", "Co", "Co", "Co", "Co", "Co", "Co", "Co", "Co", "Co", "Co", "Co", "Co", "Co", "Co", "Co", "Co", "Co", "Co", "Co", "Co", "Co", "Co", "Co", "Co", "Co", "Co", "Co", "Co", "Co", "Co", "Co", "Co", "Co", "Co", "Co", "Co", "Co", "Co", "Co", "Co", "Co", "Co", "Co", "Co"], "cell": [[6.178, 2.140122, 0.0], [1.2356, 6.420366, 0.0], [1.2356, -3.56687, 24.167073]], "positions": [[3.109958, 3.232717, 21.205928], [8.099019, 4.728176, 19.216501], [3.102737, -1.06841, 21.168282], [1.842533, -1.735277, 19.167559], [4.30839, 1.082923, 21.205928], [3.066512, 0.329176, 19.167559], [5.570951, 3.195693, 21.205928], [4.329766, 2.503778, 19.193029], [5.565366, -1.063092, 21.180393], [5.607125, 4.547676, 19.216501], [6.792076, 1.072266, 21.168282], [5.461155, 0.375604, 19.216501], [8.036886, 3.227232, 21.168282], [6.844653, 2.497068, 19.167559], [0.62075, 0.366037, 1.018913], [8.038783, 4.641519, 23.182431], [1.853599, 2.504658, 1.017459], [1.856845, -1.771724, 23.183884], [3.093213, 4.64079, 1.018913], [3.09092, 0.359794, 23.183884], [4.332936, 6.784751, 1.018913], [4.329766, 2.503778, 23.198662], [4.329766, 2.503778, 1.002681], [4.326596, -1.777195, 23.182431], [5.568612, 4.647761, 1.017459], [5.56632, 0.366766, 23.182431], [6.802687, 6.77928, 1.017459], [6.805933, 2.502897, 23.183884], [0.560513, 0.27938, 4.984842], [5.549575, 1.774838, 2.995415], [1.814879, 2.510487, 5.033784], [0.622646, 1.780323, 3.033061], [3.198378, 4.631952, 4.984842], [1.867456, 3.935289, 3.033061], [3.052408, 0.459879, 4.984842], [3.094166, 6.070648, 3.02095], [4.329766, 2.503778, 5.008314], [3.088582, 1.811862, 2.995415], [5.593021, 4.678379, 5.033784], [4.351142, 3.924633, 2.995415], [6.816999, 6.742833, 5.033784], [5.556796, 6.075965, 3.033061], [1.35106, -1.677017, 15.078952], [6.196111, 0.234161, 17.068379], [4.862754, 3.838095, 15.116598], [3.460077, 3.582513, 17.117321], [7.140845, 2.893567, 15.078952], [5.698824, 2.717583, 17.117321], [3.261794, -0.125582, 15.078952], [1.858566, -0.349718, 17.091851], [6.800966, 5.357274, 15.104486], [4.126539, -1.165478, 17.068379], [2.90772, 2.2982, 15.116598], [7.609048, 4.162406, 17.068379], [5.218825, 1.375039, 15.116598], [3.830398, 1.211237, 17.117321], [2.564355, 4.742569, 11.098894], [6.095178, 0.264987, 13.102449], [4.855951, 3.824851, 11.100347], [3.448776, 3.620003, 13.100996], [7.151322, 2.913273, 11.098894], [5.736941, 2.708625, 13.100996], [3.273622, -0.144509, 11.098894], [1.858566, -0.349718, 13.086218], [6.800966, 5.357274, 11.115126], [5.38591, 5.152064, 13.102449], [2.922591, 2.298931, 11.100347], [1.508211, 2.094282, 13.102449], [5.210756, 1.387552, 11.100347], [3.803581, 1.182705, 13.100996], [2.463421, 4.773394, 7.132964], [7.308473, 6.684573, 9.122391], [4.829134, 3.796319, 7.084023], [3.440708, 3.632517, 9.084745], [1.050484, 0.84515, 7.132964], [5.751812, 2.709356, 9.084745], [4.532993, 6.173033, 7.132964], [1.858566, -0.349718, 9.096857], [6.800966, 5.357274, 7.109492], [5.397738, 5.133138, 9.122391], [2.960709, 2.289972, 7.084023], [1.518688, 2.113989, 9.122391], [5.199456, 1.425042, 7.084023], [3.796779, 1.169461, 9.084745]]}, "relaxed_by_dft_angstrom": {"symbols": ["Co", "Co", "Co", "Co", "Co", "Co", "Co", "Co", "Co", "Co", "Co", "Co", "Co", "Co", "Co", "Co", "Co", "Co", "Co", "Co", "Co", "Co", "Co", "Co", "Co", "Co", "Co", "Co", "Co", "Co", "Co", "Co", "Co", "Co", "Co", "Co", "Co", "Co", "Co", "Co", "Co", "Co", "Co", "Co", "Co", "Co", "Co", "Co", "Co", "Co", "Co", "Co", "Co", "Co", "Co", "Co", "Co", "Co", "Co", "Co", "Co", "Co", "Co", "Co", "Co", "Co", "Co", "Co", "Co", "Co", "Co", "Co", "Co", "Co", "Co", "Co", "Co", "Co", "Co", "Co", "Co", "Co", "Co", "Co"], "cell": [[6.178, 2.140122, 0.0], [1.2356, 6.420366, 0.0], [1.2356, -3.56687, 24.167073]], "positions": [[3.113488, 3.237392, 21.178122], [8.104955, 4.732617, 19.207993], [3.109112, -1.064983, 21.14821], [1.845696, -1.74068, 19.164713], [4.302576, 1.083643, 21.178122], [3.06961, 0.334617, 19.164713], [5.573234, 3.190298, 21.178122], [4.329766, 2.503778, 19.206269], [5.565366, -1.063092, 21.175832], [5.608003, 4.540315, 19.207993], [6.791856, 1.065032, 21.14821], [5.454341, 0.378523, 19.207993], [8.030731, 3.231041, 21.14821], [6.838393, 2.497031, 19.164713], [0.619379, 0.366729, 1.002921], [8.040153, 4.640826, 23.198422], [1.853692, 2.502887, 0.995248], [1.855358, -1.77269, 23.206095], [3.093298, 4.639257, 1.002921], [3.0925, 0.358989, 23.206095], [4.334221, 6.785591, 1.002921], [4.329766, 2.503778, 23.218346], [4.329766, 2.503778, 0.982997], [4.325311, -1.778036, 23.198422], [5.567032, 4.648567, 0.995248], [5.566234, 0.368299, 23.198422], [6.804175, 6.780246, 0.995248], [6.805841, 2.504668, 23.206095], [0.554578, 0.274939, 4.99335], [5.546044, 1.770163, 3.023222], [1.821139, 2.510525, 5.03663], [0.628802, 1.776515, 3.053133], [3.205192, 4.629032, 4.99335], [1.867677, 3.942524, 3.053133], [3.051529, 0.467241, 4.99335], [3.094166, 6.070648, 3.025511], [4.329766, 2.503778, 4.995074], [3.086298, 1.817257, 3.023222], [5.589923, 4.672939, 5.03663], [4.356956, 3.923913, 3.023222], [6.813837, 6.748235, 5.03663], [5.55042, 6.072539, 3.053133], [1.356725, -1.678507, 15.106758], [6.203522, 0.234343, 17.076887], [4.869883, 3.839346, 15.13667], [3.459219, 3.588715, 17.120167], [7.136722, 2.889405, 15.106758], [5.704623, 2.715225, 17.120167], [3.260251, -0.119931, 15.106758], [1.858566, -0.349718, 17.078611], [6.800966, 5.357274, 15.109048], [4.122676, -1.15915, 17.076887], [2.903072, 2.303748, 15.13667], [7.6055, 4.155896, 17.076887], [5.216344, 1.368239, 15.13667], [3.825457, 1.207394, 17.120167], [2.563706, 4.741177, 11.114885], [6.095826, 0.266379, 13.086458], [4.854928, 3.8263, 11.122559], [3.44701, 3.619842, 13.078785], [7.15044, 2.914531, 11.114885], [5.737685, 2.710235, 13.078785], [3.275152, -0.144374, 11.114885], [1.858566, -0.349718, 13.066533], [6.800966, 5.357274, 11.13481], [5.384381, 5.15193, 13.086458], [2.921848, 2.29732, 11.122559], [1.509092, 2.093025, 13.086458], [5.212523, 1.387713, 11.122559], [3.804604, 1.181256, 13.078785], [2.45601, 4.773212, 7.124457], [7.302807, 6.686062, 9.094585], [4.834076, 3.800162, 7.081176], [3.443188, 3.639317, 9.064674], [1.054032, 0.851659, 7.124457], [5.756461, 2.703808, 9.064674], [4.536856, 6.166706, 7.124457], [1.858566, -0.349718, 9.092295], [6.800966, 5.357274, 7.122733], [5.399281, 5.127486, 9.094585], [2.95491, 2.292331, 7.081176], [1.52281, 2.118151, 9.094585], [5.200313, 1.418841, 7.081176], [3.78965, 1.168209, 9.064674]]}}, {"cell": "Σ7(0001) twist boundary with one Ge", "site": "in place of one Co, 0.4 Å from site 1, with like sites only 2.26 Å apart, 10 neighbours at 2.32–2.52 Å and the next at 3.34", "energy_from_the_grain_eV": 0.035, "dft_version": "0.2.0", "k_mesh": [5, 5, 2], "energy_eV": -430217.5016066553, "stress_GPa": [[-1.7392, -0.0013, 0.0229], [-0.0013, -1.7229, 0.0164], [0.0229, 0.0164, -3.9573]], "total_site_moment_bohr_magnetons": 157.06, "start_made_by": "relaxation in the learned potential PET-OMat", "start_angstrom": {"symbols": ["Co", "Co", "Co", "Co", "Co", "Co", "Co", "Co", "Co", "Co", "Co", "Co", "Co", "Co", "Co", "Co", "Co", "Co", "Co", "Co", "Co", "Co", "Co", "Co", "Co", "Co", "Co", "Co", "Ge", "Co", "Co", "Co", "Co", "Co", "Co", "Co", "Co", "Co", "Co", "Co", "Co", "Co", "Co", "Co", "Co", "Co", "Co", "Co", "Co", "Co", "Co", "Co", "Co", "Co", "Co", "Co", "Co", "Co", "Co", "Co", "Co", "Co", "Co", "Co", "Co", "Co", "Co", "Co", "Co", "Co", "Co", "Co", "Co", "Co", "Co", "Co", "Co", "Co", "Co", "Co", "Co", "Co", "Co", "Co"], "cell": [[6.178, 2.140122, 0.0], [1.2356, 6.420366, 0.0], [1.2356, -3.56687, 24.167073]], "positions": [[3.276506, 3.426428, 21.176113], [8.237917, 4.888409, 19.170678], [3.292044, -0.874889, 21.167122], [2.062952, -1.60938, 19.176342], [4.479246, 1.281275, 21.159388], [3.207144, 0.492673, 19.216302], [5.740221, 3.402657, 21.14922], [4.46956, 2.705029, 19.192427], [5.754999, -0.837585, 21.182636], [5.849692, 4.821962, 19.210638], [6.99454, 1.275846, 21.156954], [5.70165, 0.671384, 19.210638], [8.200472, 3.437816, 21.156954], [6.973512, 2.708339, 19.166438], [0.800404, 0.56895, 0.998135], [8.217025, 4.845325, 23.202176], [2.040178, 2.712004, 0.981333], [2.033598, -1.571829, 23.208395], [3.276376, 4.841925, 0.987552], [3.270924, 0.566566, 23.196795], [4.520033, 6.994909, 0.992825], [4.510587, 2.709864, 23.205868], [4.502549, 2.70803, 0.98386], [4.509874, -1.575405, 23.190576], [5.732794, 4.855394, 0.986606], [5.745136, 0.573379, 23.190576], [6.980892, 6.978058, 0.986606], [6.979682, 2.71015, 23.197726], [0.79584, 0.563816, 4.878352], [5.70573, 1.964071, 2.986335], [2.02208, 2.77383, 5.035927], [0.802648, 2.034564, 2.978601], [3.347216, 4.831548, 5.041592], [2.055023, 4.15523, 3.030666], [3.322421, 0.616571, 5.050836], [3.313174, 6.258143, 2.963087], [4.462708, 2.657006, 5.019843], [3.250837, 2.00906, 3.0384], [5.680453, 4.866166, 5.045171], [4.516818, 4.112883, 3.0384], [6.986911, 6.929967, 5.045171], [5.737798, 6.271823, 3.05428], [1.172889, -1.871265, 15.144281], [5.96233, -0.042011, 17.083254], [4.692783, 3.612162, 15.136548], [3.272121, 3.427958, 17.126336], [6.975653, 2.704218, 15.119462], [5.608266, 2.484487, 17.117523], [3.092969, -0.3195, 15.134106], [1.682282, -0.513761, 17.101439], [6.607121, 5.140653, 15.110859], [3.870676, -1.442818, 17.083254], [2.725802, 2.109311, 15.136548], [7.473029, 4.005421, 17.123188], [5.057211, 1.162715, 15.126373], [3.691323, 1.052151, 17.077589], [2.389612, 4.537999, 11.134251], [5.924333, 0.056393, 13.1006], [4.681213, 3.628838, 11.140472], [3.27121, 3.421593, 13.093786], [6.978893, 2.709637, 11.132922], [5.568035, 2.50839, 13.087208], [3.097212, -0.349865, 11.139604], [1.682608, -0.554189, 13.089735], [6.628056, 5.154091, 11.143297], [5.208398, 4.949536, 13.1006], [2.745687, 2.096872, 11.140472], [1.334308, 1.891048, 13.093428], [5.039352, 1.181088, 11.145825], [3.628736, 0.978899, 13.09438], [2.338197, 4.508121, 7.118118], [7.141094, 6.494635, 9.105393], [4.682582, 3.685445, 7.123782], [3.275456, 3.428555, 9.087858], [0.805324, 0.574767, 7.190765], [5.564492, 2.505012, 9.096995], [4.335788, 6.004435, 7.126337], [1.683059, -0.562531, 9.112508], [6.679353, 5.18445, 7.148086], [5.23313, 4.945976, 9.105393], [2.789881, 2.077721, 7.123782], [1.344547, 1.90103, 9.089261], [4.986501, 1.203968, 7.132001], [3.611449, 0.959358, 9.113127]]}, "relaxed_by_dft_angstrom": {"symbols": ["Co", "Co", "Co", "Co", "Co", "Co", "Co", "Co", "Co", "Co", "Co", "Co", "Co", "Co", "Co", "Co", "Co", "Co", "Co", "Co", "Co", "Co", "Co", "Co", "Co", "Co", "Co", "Co", "Ge", "Co", "Co", "Co", "Co", "Co", "Co", "Co", "Co", "Co", "Co", "Co", "Co", "Co", "Co", "Co", "Co", "Co", "Co", "Co", "Co", "Co", "Co", "Co", "Co", "Co", "Co", "Co", "Co", "Co", "Co", "Co", "Co", "Co", "Co", "Co", "Co", "Co", "Co", "Co", "Co", "Co", "Co", "Co", "Co", "Co", "Co", "Co", "Co", "Co", "Co", "Co", "Co", "Co", "Co", "Co"], "cell": [[6.178, 2.140122, 0.0], [1.2356, 6.420366, 0.0], [1.2356, -3.56687, 24.167073]], "positions": [[3.270702, 3.419635, 21.179267], [8.240746, 4.883701, 19.169417], [3.286673, -0.878316, 21.181974], [2.052954, -1.615946, 19.166329], [4.484038, 1.273627, 21.183939], [3.203634, 0.478419, 19.212564], [5.729864, 3.399894, 21.167263], [4.459766, 2.709551, 19.170402], [5.748329, -0.840042, 21.181741], [5.850609, 4.828673, 19.212205], [7.00015, 1.278047, 21.165647], [5.699899, 0.667328, 19.214887], [8.203221, 3.438697, 21.16595], [6.979009, 2.705129, 19.188413], [0.799734, 0.565662, 1.014026], [8.212314, 4.838098, 23.201409], [2.042079, 2.710231, 0.993995], [2.029358, -1.570959, 23.201631], [3.271556, 4.837846, 0.993338], [3.267331, 0.56519, 23.174887], [4.522049, 6.994748, 1.002831], [4.512136, 2.708252, 23.201552], [4.499247, 2.709181, 0.993486], [4.506935, -1.577552, 23.174749], [5.7271, 4.854629, 1.002897], [5.743382, 0.567227, 23.174744], [6.977558, 6.968299, 1.003096], [6.977128, 2.704916, 23.186723], [0.802319, 0.568699, 4.808053], [5.69543, 1.966733, 2.931814], [2.018174, 2.764227, 5.058333], [0.800686, 2.049139, 2.932354], [3.330203, 4.837964, 5.057828], [2.058618, 4.156417, 3.03642], [3.312996, 0.603854, 5.059851], [3.319073, 6.245935, 2.93259], [4.469998, 2.665281, 5.057346], [3.240558, 2.00141, 3.037925], [5.69493, 4.864775, 5.057629], [4.515403, 4.103375, 3.037746], [6.990921, 6.938344, 5.055523], [5.742786, 6.27371, 3.069041], [1.17453, -1.860376, 15.135037], [5.953941, -0.040497, 17.081819], [4.691317, 3.606778, 15.13666], [3.275849, 3.423308, 17.10905], [6.981596, 2.711468, 15.131277], [5.611017, 2.495942, 17.128455], [3.100175, -0.320012, 15.117984], [1.676495, -0.506928, 17.124408], [6.607193, 5.145845, 15.1197], [3.877651, -1.440624, 17.079243], [2.725464, 2.107522, 15.136371], [7.478883, 4.005028, 17.124734], [5.062634, 1.168891, 15.120328], [3.702031, 1.055315, 17.081855], [2.395581, 4.544547, 11.138411], [5.924305, 0.057083, 13.101433], [4.685035, 3.625622, 11.138644], [3.275213, 3.424931, 13.094505], [6.981621, 2.711315, 11.123844], [5.571063, 2.512781, 13.092032], [3.097546, -0.344929, 11.141403], [1.681247, -0.55104, 13.091759], [6.628507, 5.155441, 11.141343], [5.211535, 4.954307, 13.101537], [2.744414, 2.10283, 11.138265], [1.337476, 1.892347, 13.091839], [5.041774, 1.182918, 11.140935], [3.6318, 0.983154, 13.101446], [2.347734, 4.49838, 7.131565], [7.147067, 6.497955, 9.118905], [4.669958, 3.683104, 7.132287], [3.273802, 3.423004, 9.090674], [0.802907, 0.566986, 7.127264], [5.570558, 2.511714, 9.087938], [4.339375, 6.016812, 7.140932], [1.679935, -0.551957, 9.088826], [6.669779, 5.18675, 7.1409], [5.23536, 4.952519, 9.1202], [2.800823, 2.080718, 7.133824], [1.335168, 1.889046, 9.089036], [4.987543, 1.200603, 7.139546], [3.61763, 0.960328, 9.120257]]}}, {"cell": "Σ7(0001) twist boundary with one Ge", "site": "in place of one Co, 0.0 Å from site 3, 12 neighbours at 2.43–2.56 Å and the next at 3.48", "energy_from_the_grain_eV": 0.134, "dft_version": "0.2.0", "k_mesh": [5, 5, 2], "energy_eV": -430217.4055613111, "stress_GPa": [[-1.958, -0.0097, 0.0071], [-0.0097, -1.9345, -0.0142], [0.0071, -0.0142, -3.6643]], "total_site_moment_bohr_magnetons": 157.25, "start_made_by": "relaxation in the learned potential PET-OMat", "start_angstrom": {"symbols": ["Co", "Co", "Co", "Co", "Co", "Co", "Co", "Co", "Co", "Co", "Co", "Co", "Co", "Co", "Co", "Co", "Co", "Co", "Co", "Co", "Co", "Co", "Co", "Co", "Co", "Co", "Co", "Co", "Co", "Co", "Co", "Co", "Co", "Co", "Co", "Co", "Ge", "Co", "Co", "Co", "Co", "Co", "Co", "Co", "Co", "Co", "Co", "Co", "Co", "Co", "Co", "Co", "Co", "Co", "Co", "Co", "Co", "Co", "Co", "Co", "Co", "Co", "Co", "Co", "Co", "Co", "Co", "Co", "Co", "Co", "Co", "Co", "Co", "Co", "Co", "Co", "Co", "Co", "Co", "Co", "Co", "Co", "Co", "Co"], "cell": [[6.178, 2.140122, 0.0], [1.2356, 6.420366, 0.0], [1.2356, -3.56687, 24.167073]], "positions": [[3.115981, 3.238296, 21.177736], [8.107815, 4.733652, 19.210087], [3.111399, -1.064355, 21.148005], [1.847883, -1.739669, 19.167419], [4.304664, 1.084536, 21.177736], [3.071758, 0.335191, 19.167419], [5.575534, 3.190846, 21.177736], [4.33206, 2.50456, 19.208886], [5.56766, -1.06231, 21.175023], [5.610232, 4.54048, 19.210087], [6.794021, 1.065896, 21.148005], [5.456133, 0.37967, 19.210087], [8.033161, 3.231893, 21.148005], [6.840938, 2.49779, 19.167419], [0.621385, 0.368651, 0.997168], [8.042697, 4.641148, 23.193855], [1.853044, 2.5011, 0.989726], [1.856561, -1.771926, 23.202216], [3.094747, 4.639219, 0.997168], [3.095355, 0.358835, 23.202216], [4.337647, 6.786052, 0.997168], [4.33206, 2.50456, 23.215278], [4.33206, 2.50456, 0.973793], [4.327081, -1.777242, 23.193855], [5.568571, 4.653181, 0.989726], [5.5688, 0.369527, 23.193855], [6.810165, 6.779765, 0.989726], [6.808664, 2.506404, 23.202216], [0.597506, 0.277606, 4.97999], [5.560558, 1.767496, 2.988333], [1.787385, 2.497827, 5.051345], [0.629564, 1.783042, 3.049728], [3.185537, 4.664062, 4.97999], [1.865761, 3.939106, 3.049728], [3.035138, 0.43189, 4.97999], [3.09646, 6.07143, 3.007973], [4.33206, 2.50456, 5.024437], [3.079495, 1.80918, 2.988333], [5.598567, 4.711678, 5.051345], [4.356127, 3.937003, 2.988333], [6.845828, 6.724539, 5.051345], [5.558456, 6.071774, 3.049728], [1.359313, -1.677806, 15.115427], [6.206556, 0.234928, 17.082858], [4.872303, 3.840261, 15.145334], [3.46165, 3.589242, 17.126026], [7.138799, 2.889973, 15.115427], [5.706628, 2.716016, 17.126026], [3.262467, -0.118854, 15.115427], [1.86086, -0.348936, 17.084336], [6.80326, 5.358056, 15.118301], [4.12477, -1.157629, 17.082858], [2.905188, 2.304572, 15.145334], [7.607253, 4.156136, 17.082858], [5.21869, 1.368845, 15.145334], [3.827902, 1.208422, 17.126026], [2.564613, 4.743728, 11.131002], [6.098364, 0.266419, 13.098319], [4.858417, 3.828169, 11.139125], [3.449638, 3.620879, 13.0903], [7.154959, 2.915628, 11.131002], [5.740033, 2.7106, 13.0903], [3.276607, -0.145677, 11.131002], [1.86086, -0.348936, 13.079159], [6.80326, 5.358056, 11.148253], [5.387195, 5.153294, 13.098319], [2.922603, 2.298593, 11.139125], [1.510621, 2.093966, 13.098319], [5.21516, 1.386917, 11.139125], [3.80651, 1.1822, 13.0903], [2.469461, 4.774781, 7.136917], [7.307218, 6.686803, 9.103422], [4.848868, 3.819331, 7.138015], [3.444683, 3.641974, 9.090414], [1.051429, 0.842384, 7.136917], [5.760779, 2.704343, 9.090414], [4.532889, 6.176757, 7.136917], [1.86086, -0.348936, 9.106437], [6.80326, 5.358056, 7.138124], [5.40055, 5.130121, 9.103422], [2.935031, 2.294744, 7.138015], [1.52401, 2.117119, 9.103422], [5.212281, 1.399605, 7.138015], [3.790718, 1.167361, 9.090414]]}, "relaxed_by_dft_angstrom": {"symbols": ["Co", "Co", "Co", "Co", "Co", "Co", "Co", "Co", "Co", "Co", "Co", "Co", "Co", "Co", "Co", "Co", "Co", "Co", "Co", "Co", "Co", "Co", "Co", "Co", "Co", "Co", "Co", "Co", "Co", "Co", "Co", "Co", "Co", "Co", "Co", "Co", "Ge", "Co", "Co", "Co", "Co", "Co", "Co", "Co", "Co", "Co", "Co", "Co", "Co", "Co", "Co", "Co", "Co", "Co", "Co", "Co", "Co", "Co", "Co", "Co", "Co", "Co", "Co", "Co", "Co", "Co", "Co", "Co", "Co", "Co", "Co", "Co", "Co", "Co", "Co", "Co", "Co", "Co", "Co", "Co", "Co", "Co", "Co", "Co"], "cell": [[6.178, 2.140122, 0.0], [1.2356, 6.420366, 0.0], [1.2356, -3.56687, 24.167073]], "positions": [[3.115747, 3.236999, 21.191117], [8.108366, 4.738747, 19.208839], [3.111192, -1.062588, 21.157229], [1.84671, -1.737621, 19.167268], [4.305905, 1.084982, 21.191117], [3.070571, 0.333151, 19.167268], [5.574528, 3.191698, 21.191117], [4.33206, 2.50456, 19.207325], [5.56766, -1.06231, 21.192963], [5.61437, 4.537455, 19.208839], [6.795653, 1.065192, 21.157229], [5.451444, 0.377599, 19.208839], [8.031735, 3.230831, 21.157229], [6.843299, 2.497782, 19.167268], [0.620194, 0.369178, 1.018318], [8.044781, 4.639279, 23.180951], [1.85128, 2.501228, 1.005533], [1.857427, -1.771454, 23.189276], [3.094887, 4.637924, 1.018318], [3.094513, 0.35935, 23.189276], [4.338699, 6.786821, 1.018318], [4.33206, 2.50456, 23.21043], [4.33206, 2.50456, 0.97129], [4.32442, -1.778111, 23.180951], [5.569565, 4.654644, 1.005533], [5.569378, 0.372267, 23.180951], [6.810935, 6.778172, 1.005533], [6.80864, 2.505417, 23.189276], [0.582681, 0.256419, 4.995538], [5.561405, 1.770878, 2.961285], [1.772922, 2.492234, 5.056997], [0.632208, 1.784414, 3.033919], [3.211296, 4.661816, 4.995538], [1.86325, 3.94071, 3.033919], [3.024203, 0.455321, 4.995538], [3.09646, 6.07143, 2.999656], [4.33206, 2.50456, 5.027999], [3.082001, 1.806756, 2.961285], [5.600955, 4.727001, 5.056997], [4.352774, 3.936045, 2.961285], [6.857903, 6.71481, 5.056997], [5.558322, 6.068798, 3.033919], [1.358778, -1.678067, 15.114213], [6.207334, 0.234167, 17.0843], [4.871065, 3.8398, 15.145278], [3.462113, 3.589495, 17.129808], [7.13884, 2.890566, 15.114213], [5.706615, 2.715488, 17.129808], [3.262962, -0.119187, 15.114213], [1.86086, -0.348936, 17.088348], [6.80326, 5.358056, 15.119447], [4.125041, -1.156575, 17.0843], [2.906205, 2.303732, 15.145278], [7.606205, 4.155843, 17.0843], [5.218909, 1.370147, 15.145278], [3.827452, 1.208696, 17.129808], [2.565208, 4.743478, 11.129909], [6.098564, 0.26667, 13.10088], [4.859067, 3.825976, 11.134769], [3.449827, 3.621084, 13.092029], [7.154446, 2.915239, 11.129909], [5.740115, 2.710334, 13.092029], [3.276526, -0.145039, 11.129909], [1.86086, -0.348936, 13.081809], [6.80326, 5.358056, 11.148277], [5.386877, 5.153342, 13.10088], [2.924176, 2.300254, 11.134769], [1.510738, 2.093667, 13.10088], [5.212936, 1.38745, 11.134769], [3.806238, 1.182261, 13.092029], [2.470863, 4.775798, 7.137192], [7.308283, 6.687537, 9.10818], [4.850686, 3.822655, 7.119604], [3.445665, 3.63869, 9.084444], [1.051609, 0.840662, 7.137192], [5.757444, 2.705135, 9.084444], [4.531308, 6.177463, 7.137192], [1.86086, -0.348936, 9.099561], [6.80326, 5.358056, 7.150568], [5.399384, 5.130678, 9.10818], [2.931243, 2.294655, 7.119604], [1.524113, 2.11583, 9.10818], [5.214251, 1.396368, 7.119604], [3.793071, 1.169854, 9.084444]]}}, {"cell": "Σ7(0001) twist boundary with one Ge", "site": "in place of one Co, 0.1 Å from site 2, with like sites only 2.35 Å apart, 12 neighbours at 2.34–2.87 Å and the next at 3.19", "energy_from_the_grain_eV": 0.18, "dft_version": "0.2.0", "k_mesh": [5, 5, 2], "energy_eV": -430217.3587818992, "stress_GPa": [[-1.8759, 0.0168, -0.3975], [0.0168, -1.8806, -0.3488], [-0.3975, -0.3488, -3.7194]], "total_site_moment_bohr_magnetons": 157.2, "start_made_by": "relaxation in the learned potential PET-OMat", "start_angstrom": {"symbols": ["Co", "Co", "Co", "Co", "Co", "Co", "Co", "Co", "Co", "Co", "Co", "Co", "Co", "Co", "Co", "Co", "Co", "Co", "Co", "Co", "Co", "Co", "Co", "Co", "Co", "Co", "Co", "Co", "Co", "Co", "Co", "Co", "Co", "Co", "Co", "Co", "Co", "Co", "Ge", "Co", "Co", "Co", "Co", "Co", "Co", "Co", "Co", "Co", "Co", "Co", "Co", "Co", "Co", "Co", "Co", "Co", "Co", "Co", "Co", "Co", "Co", "Co", "Co", "Co", "Co", "Co", "Co", "Co", "Co", "Co", "Co", "Co", "Co", "Co", "Co", "Co", "Co", "Co", "Co", "Co", "Co", "Co", "Co", "Co"], "cell": [[6.178, 2.140122, 0.0], [1.2356, 6.420366, 0.0], [1.2356, -3.56687, 24.167073]], "positions": [[3.058738, 3.152942, 21.182177], [8.063288, 4.640423, 19.233399], [3.051292, -1.147454, 21.146396], [1.784473, -1.802718, 19.184861], [4.249499, 1.00021, 21.175448], [3.041815, 0.274532, 19.162584], [5.521393, 3.108373, 21.175321], [4.29391, 2.439698, 19.212311], [5.50444, -1.155154, 21.175986], [5.535469, 4.467865, 19.190273], [6.726572, 0.978103, 21.156769], [5.404842, 0.273604, 19.20537], [7.973938, 3.138251, 21.150573], [6.789958, 2.411929, 19.161833], [0.540992, 0.256926, 0.995575], [7.970072, 4.545238, 23.193785], [1.777942, 2.395543, 0.99142], [1.786509, -1.867981, 23.204111], [3.008006, 4.530491, 0.996024], [3.022363, 0.262459, 23.202353], [4.24705, 6.680478, 1.000498], [4.262327, 2.405488, 23.213552], [4.248561, 2.39117, 0.981837], [4.254334, -1.875414, 23.195133], [5.487238, 4.542635, 0.990172], [5.495144, 0.268172, 23.198136], [6.72263, 6.679772, 0.988969], [6.734461, 2.408905, 23.20596], [0.492596, 0.138007, 5.049486], [5.464755, 1.662284, 3.026534], [1.762475, 2.378346, 5.043565], [0.554586, 1.645624, 3.004287], [3.030444, 4.439952, 4.975199], [1.756565, 3.820828, 3.039551], [2.884862, 0.339345, 5.010617], [2.993137, 5.940907, 3.022776], [4.232359, 2.353868, 5.006384], [3.001837, 1.695615, 3.035525], [5.492324, 4.569196, 4.990448], [4.247398, 3.80009, 2.981153], [6.715387, 6.685287, 5.048971], [5.456584, 5.982822, 3.008173], [1.41839, -1.598447, 15.118441], [6.24838, 0.3424, 17.097357], [4.933582, 3.93222, 15.138989], [3.520188, 3.658077, 17.130314], [7.20009, 2.972449, 15.112849], [5.743832, 2.798763, 17.112988], [3.321499, -0.03793, 15.117686], [1.902559, -0.286539, 17.082934], [6.867336, 5.451361, 15.115982], [4.195725, -1.080785, 17.089862], [2.969449, 2.389091, 15.144561], [7.654712, 4.237878, 17.061008], [5.273254, 1.456282, 15.14899], [3.857202, 1.259572, 17.135265], [2.650018, 4.85224, 11.128485], [6.170375, 0.366179, 13.09832], [4.941655, 3.933053, 11.138227], [3.520857, 3.718724, 13.089332], [7.236935, 3.023123, 11.132977], [5.810257, 2.806923, 13.090027], [3.364268, -0.034288, 11.130892], [1.934135, -0.253199, 13.078775], [6.890169, 5.466608, 11.146573], [5.460787, 5.250682, 13.095598], [3.006525, 2.406058, 11.1406], [1.582464, 2.191516, 13.099291], [5.301772, 1.492753, 11.135792], [3.878807, 1.278181, 13.091068], [2.597179, 4.950719, 7.142763], [7.407339, 6.796582, 9.093114], [4.924494, 3.901774, 7.148679], [3.533057, 3.760875, 9.085053], [1.157238, 0.946391, 7.12157], [5.858162, 2.818444, 9.084987], [4.70357, 6.365767, 7.175733], [1.96879, -0.222762, 9.115698], [6.910089, 5.463579, 7.154764], [5.492379, 5.241763, 9.112203], [3.018466, 2.448868, 7.091096], [1.615549, 2.226556, 9.110865], [5.318247, 1.526324, 7.098326], [3.890673, 1.308496, 9.086793]]}, "relaxed_by_dft_angstrom": {"symbols": ["Co", "Co", "Co", "Co", "Co", "Co", "Co", "Co", "Co", "Co", "Co", "Co", "Co", "Co", "Co", "Co", "Co", "Co", "Co", "Co", "Co", "Co", "Co", "Co", "Co", "Co", "Co", "Co", "Co", "Co", "Co", "Co", "Co", "Co", "Co", "Co", "Co", "Co", "Ge", "Co", "Co", "Co", "Co", "Co", "Co", "Co", "Co", "Co", "Co", "Co", "Co", "Co", "Co", "Co", "Co", "Co", "Co", "Co", "Co", "Co", "Co", "Co", "Co", "Co", "Co", "Co", "Co", "Co", "Co", "Co", "Co", "Co", "Co", "Co", "Co", "Co", "Co", "Co", "Co", "Co", "Co", "Co", "Co", "Co"], "cell": [[6.178, 2.140122, 0.0], [1.2356, 6.420366, 0.0], [1.2356, -3.56687, 24.167073]], "positions": [[3.060391, 3.15136, 21.202173], [8.06416, 4.658099, 19.229764], [3.056085, -1.140615, 21.154832], [1.781876, -1.790541, 19.201096], [4.25265, 1.009779, 21.185543], [3.036102, 0.277956, 19.162159], [5.528384, 3.118448, 21.180433], [4.298916, 2.438982, 19.211517], [5.507209, -1.149282, 21.184794], [5.532467, 4.47048, 19.181436], [6.729086, 0.984723, 21.177009], [5.403267, 0.277781, 19.211569], [7.976541, 3.140898, 21.156837], [6.791691, 2.424739, 19.143173], [0.54716, 0.268237, 1.006119], [7.972886, 4.552962, 23.177057], [1.779652, 2.406481, 1.009466], [1.791519, -1.862115, 23.190024], [3.013505, 4.537123, 1.010657], [3.020165, 0.268857, 23.190322], [4.254819, 6.68662, 1.023901], [4.266591, 2.410299, 23.202951], [4.25675, 2.400386, 0.999187], [4.255096, -1.869144, 23.195601], [5.495243, 4.551034, 0.984643], [5.495065, 0.272154, 23.187352], [6.726906, 6.687, 1.004823], [6.736054, 2.419026, 23.196058], [0.514224, 0.144523, 5.060648], [5.477024, 1.671319, 3.021239], [1.757196, 2.394525, 5.01984], [0.5548, 1.662917, 2.990092], [3.045983, 4.446491, 4.964799], [1.768035, 3.838151, 3.029959], [2.899231, 0.372181, 5.012895], [3.005241, 5.963214, 3.014293], [4.256047, 2.371659, 5.002176], [3.01695, 1.71329, 3.007596], [5.503405, 4.604852, 5.006795], [4.256426, 3.827199, 2.953007], [6.734679, 6.697493, 5.079709], [5.470549, 5.994268, 2.9777], [1.412803, -1.612259, 15.12234], [6.249568, 0.336157, 17.107865], [4.928346, 3.926979, 15.134957], [3.514913, 3.655245, 17.150391], [7.201049, 2.963722, 15.100513], [5.739781, 2.792829, 17.097283], [3.316121, -0.045046, 15.117392], [1.909777, -0.293959, 17.087488], [6.864281, 5.441458, 15.117922], [4.199168, -1.083685, 17.083912], [2.969918, 2.381807, 15.14619], [7.653135, 4.228816, 17.061959], [5.269415, 1.446896, 15.15125], [3.857789, 1.259716, 17.143753], [2.643169, 4.841492, 11.123474], [6.169071, 0.362368, 13.098975], [4.931562, 3.923519, 11.136476], [3.516737, 3.713434, 13.093587], [7.226972, 3.01172, 11.134883], [5.809077, 2.800817, 13.094714], [3.354369, -0.044635, 11.127483], [1.934888, -0.260432, 13.081996], [6.88433, 5.453709, 11.147561], [5.459851, 5.244247, 13.098444], [3.000087, 2.394298, 11.137641], [1.581444, 2.184865, 13.106683], [5.288954, 1.48073, 11.131994], [3.876952, 1.27527, 13.095389], [2.580347, 4.930259, 7.132911], [7.398729, 6.778893, 9.109206], [4.900194, 3.886316, 7.14879], [3.524247, 3.747784, 9.08411], [1.147248, 0.932287, 7.133082], [5.847538, 2.811968, 9.085747], [4.688822, 6.323732, 7.162404], [1.958767, -0.238279, 9.109881], [6.899616, 5.442073, 7.148421], [5.483966, 5.232039, 9.127183], [3.011522, 2.420447, 7.057037], [1.616975, 2.215005, 9.1096], [5.300538, 1.521458, 7.11803], [3.880958, 1.295115, 9.078161]]}}], "run_times": ["r²SCAN lattice constants in the DFT code (2 atoms): 114 s on 16 vCPUs (AMD EPYC).", "r²SCAN equation of state in the DFT code (2 atoms): 35 s on 16 vCPUs (AMD EPYC).", "vibrations with the learned potential PET-OMat (96 atoms): 72 s on 16 vCPUs (AMD EPYC).", "search for sites, and vibrations, with the learned potential PET-OMat, 4 runs (80 to 96 atoms): 55 to 295 s each on 16 vCPUs (AMD EPYC, Intel Xeon).", "r²SCAN relaxation, 13 runs (80 to 96 atoms): 153 to 3,314 s each on 60 vCPUs (AMD EPYC, Intel Xeon).", "search for the boundary's structure with the learned potential PET-OMat, 3 runs (80 to 96 atoms): 78 to 117 s each on 16 vCPUs (Intel Xeon).", "r²SCAN relaxation (84 atoms): 2,105 s on 16 vCPUs (Intel Xeon)."]}